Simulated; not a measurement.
{"material": "TiH₂ on Ge(110)", "family": "metallic compounds on silicon and germanium", "design": {"semiconductor": "Ge", "face": "(110)", "contact": "TiH2"}, "name": "TiH₂ on Ge(110)", "semiconductor": "Ge", "semiconductor_face": "(110)", "contact": "TiH2", "contact_structure": "relaxed from COD 2310984", "contact_space_group": "I4/mmm", "spin": "none, so any magnetic order is left out", "terminating_element": null, "segregated_element": null, "method": "Periodic cells of alternating semiconductor and contact, each with two interfaces and its own orientation of the contact, which takes the strain. The learned potential PET-MAD chose each cell's endings and arrangement. Our DFT code then relaxed all but the semiconductor's middle in r²SCAN (PAW, 480 eV). A barrier joins r²SCAN's Fermi level to the bulk's HSE06 band edges through the electrostatic potential in that middle, with spin–orbit coupling in the valence edge. It and the interface energy are means of the cell's two interfaces. The interface energy is against the bulk semiconductor and the strained contact, whose strain energy is the learned potential's, at the chemical potentials given, which are in the middle of any range that is left free, and against the pure element for any added atoms. That with no reservoir has each cell at the potentials that favour it least, of those that the two crystals allow. A relaxation has settled once its forces are under 0.12 eV/Å and the next step promises under 0.03 eV, or once they are under 0.35 eV/Å and two steps have gained under 0.03 eV.", "check_against_measurements": {"summary": "This method failed its comparison with measurements on such contacts. Against published barriers of 12 compound contacts on Si and Ge, half of them sputtered nitrides and most with one reading, it was 0.30 eV off (root mean square). The difference between two contacts was 0.36 eV off, which is worse than the 0.26 eV of predicting none, and had the right sign in only 7 of 18 pairs that differ by 0.2 eV or more. Three of the nitrides, including the worst miss, had an amorphous layer at the interface, which the calculation lacks, but it fails without them too. SiGe and interface energies are unchecked. So these values are this method's, and aren't known to be a real contact's.", "properties": {}}, "known_limit": "In the comparison with measurements, six of the seven contacts on Ge whose electron barriers were calculated under 0.35 eV measure 0.49 to 0.60 eV. So a low calculated electron barrier on Ge, or a high one for holes, is probably not a real contact's.", "notes": ["every interface is clean and at 0 K; the search lets the outer 3 to 4 Å of each crystal mix, which for a reactive metal can take up most or all of the contact, as that may be only 11 Å thick", "the search is short and can miss the lowest arrangement, and the barriers have no image lowering or band bending", "the k-mesh is shifted to leave out the zone's centre, so states at a band's very edge aren't sampled; a negative barrier means that the Fermi level lies in the band, and its size is rough", "VASP supplied the band edges' small steps from the k-mesh to the true extrema, and the spin–orbit shift"], "caution": "Some of these results are doubtful; see the notes after them.", "electron_barrier_eV": 0.47, "hole_barrier_eV": 0.18, "hse06_band_gap_eV": 0.65, "interface_energy_J_per_m2": 1.03, "interface_energy_with_no_reservoir_J_per_m2": 1.67, "values_are": "means over the cells", "cells_without_a_result": 0, "barrier_standard_error_eV": 0.07, "barrier_standard_error_is": "from the 0.14 eV by which such a contact's cells usually scatter", "chemical_potentials_against_the_elements_eV": {"Ge": 0.0, "Ti": -0.82, "H": -0.41}, "cells": [{"contact_face": "(001)", "contact_strains_percent": [2.6, -3.3], "area_angstrom2": 91.1, "formula": "H108Ge100Ti64", "electron_barrier_eV": 0.38, "hole_barrier_eV": 0.28, "interface_energy_J_per_m2": 0.93, "rough_electron_barriers_at_the_semiconductors_upper_and_lower_faces_from_the_field_in_its_middle_eV": [0.29, 0.46], "depth_of_the_deepest_atom_whose_bonding_differs_from_the_bulks_angstrom": 4.1, "k_mesh": [4, 4, 1], "largest_force_eV_per_angstrom": 0.097, "relaxation_settled": true, "thickest_mixed_layer_angstrom": 1.4, "contact_atoms": 172, "contact_atoms_over_3.6_angstrom_from_the_semiconductors": 110, "structure_from_the_learned_potential": {"lattice_angstrom": [[8.027, 5.676, 0.0], [-8.027, 5.676, 0.0], [-0.613, -0.979, 39.067]], "species": ["H", "H", "H", "H", "H", "H", "H", "H", "H", "H", "H", "H", "H", "H", "H", "H", "H", "H", "Ti", "Ti", "Ti", "Ti", "Ti", "Ti", "Ti", "Ti", "Ti", "H", "H", "H", "H", "H", "H", "H", "H", "H", "H", "H", "H", "H", "H", "H", "H", "H", "H", "Ti", "Ti", "Ti", "Ti", "Ti", "Ti", "Ti", "Ti", "Ti", "Ge", "Ge", "Ge", "Ge", "Ge", "Ge", "Ge", "Ge", "Ge", "Ge", "Ge", "Ge", "Ge", "Ge", "Ge", "Ge", "Ge", "Ge", "Ge", "Ge", "Ge", "Ge", "Ge", "Ge", "Ge", "Ge", "Ge", "Ge", "Ge", "Ge", "Ge", "Ge", "Ge", "Ge", "Ge", "Ge", "Ge", "Ge", "Ge", "Ge", "Ge", "Ge", "Ge", "Ge", "Ge", "Ge", "Ge", "Ge", "Ge", "Ge", "Ge", "Ge", "Ge", "Ge", "Ge", "Ge", "Ge", "Ge", "Ge", "Ge", "Ge", "Ge", "Ge", "Ge", "Ge", "Ge", "Ge", "Ge", "Ge", "Ge", "Ge", "Ge", "Ge", "Ge", "Ge", "Ge", "Ge", "Ge", "Ge", "Ge", "Ge", "Ge", "Ge", "Ge", "Ge", "Ge", "Ge", "Ge", "Ge", "Ge", "Ge", "Ti", "Ge", "Ge", "Ge", "Ge", "Ge", "Ge", "Ge", "Ge", "Ge", "Ti", "Ti", "Ti", "Ti", "Ti", "Ti", "Ti", "Ti", "Ti", "H", "H", "H", "H", "H", "H", "H", "H", "H", "H", "H", "H", "H", "H", "H", "H", "H", "H", "Ti", "Ti", "Ti", "Ti", "Ti", "Ti", "Ti", "Ti", "Ti", "H", "H", "H", "H", "H", "H", "H", "H", "H", "H", "H", "H", "H", "H", "H", "H", "H", "H", "Ti", "Ti", "Ti", "Ti", "Ti", "Ti", "Ti", "Ti", "Ti", "H", "H", "H", "H", "H", "H", "H", "H", "H", "H", "H", "H", "H", "H", "H", "H", "H", "H", "Ti", "Ti", "Ti", "Ti", "Ti", "Ti", "Ti", "Ti", "Ti", "H", "H", "H", "H", "H", "H", "H", "H", "H", "H", "H", "H", "H", "H", "H", "H", "H", "H", "Ti", "Ti", "Ti", "Ti", "Ti", "Ti", "Ti", "Ti", "Ti"], "cartesian_positions_angstrom": [[-0.365, 4.507, -15.414], [1.427, 7.041, -15.39], [3.183, 9.543, -15.394], [-3.031, 6.415, -15.435], [5.862, 7.644, -15.356], [-1.226, 8.956, -15.39], [0.53, 11.457, -15.388], [4.116, 5.168, -15.347], [2.324, 2.641, -15.408], [-2.588, 4.2, -15.339], [0.977, 9.249, -15.31], [3.655, 7.343, -15.266], [0.086, 2.314, -15.326], [-5.276, 6.108, -15.353], [6.328, 5.472, -15.265], [-0.796, 6.715, -15.352], [1.873, 4.823, -15.32], [-3.483, 8.619, -15.327], [-1.254, 3.251, -14.296], [2.288, 8.297, -14.259], [-3.943, 5.167, -14.352], [0.525, 5.773, -14.316], [-0.334, 10.208, -14.256], [4.992, 6.409, -14.17], [1.433, 1.38, -14.313], [-2.122, 7.666, -14.342], [3.21, 3.894, -14.275], [-2.603, 4.254, -13.309], [0.977, 9.256, -13.157], [0.1, 2.299, -13.243], [3.56, 7.368, -13.173], [-0.816, 6.702, -13.259], [3.152, 9.636, -13.184], [-5.244, 6.13, -13.264], [6.42, 5.45, -13.164], [5.922, 7.726, -13.132], [1.844, 4.844, -13.24], [-0.378, 4.531, -13.176], [0.577, 11.488, -13.131], [1.383, 7.01, -13.133], [-3.455, 8.574, -13.284], [-3.028, 6.408, -13.213], [-1.195, 8.87, -13.168], [4.07, 5.09, -13.12], [2.334, 2.606, -13.159], [4.504, 8.752, -12.177], [-6.107, 4.943, -12.072], [7.375, 6.772, -11.945], [-1.736, 5.473, -12.146], [0.055, 7.894, -12.067], [0.966, 3.572, -12.148], [2.62, 6.052, -11.954], [-4.316, 7.336, -12.131], [5.488, 4.085, -12.136], [4.996, 6.445, -11.212], [-1.275, 3.356, -10.717], [1.623, 1.569, -10.407], [2.233, 8.38, -10.707], [-0.239, 10.139, -10.679], [0.332, 5.581, -10.405], [-2.139, 7.53, -10.449], [-3.908, 5.271, -10.442], [3.212, 3.782, -10.75], [-1.594, 0.764, -9.209], [3.507, 6.214, -9.26], [0.113, 4.422, -8.11], [-1.921, 3.033, -8.037], [-2.031, 8.388, -8.092], [2.107, 8.512, -8.133], [-0.086, 9.912, -8.121], [-3.987, 4.377, -8.093], [3.935, 4.059, -7.993], [1.887, 2.683, -8.108], [2.007, 7.095, -6.02], [-2.007, 7.095, -6.02], [6.02, 7.095, -6.02], [-6.02, 7.095, -6.02], [-4.013, 5.676, -6.02], [0.0, 0.0, -6.02], [0.0, 5.676, -6.02], [4.013, 5.676, -6.02], [-4.013, 4.257, -4.013], [0.0, 9.932, -4.013], [0.0, 4.257, -4.013], [4.013, 4.257, -4.013], [-2.007, 8.514, -4.013], [2.007, 2.838, -4.013], [2.007, 8.514, -4.013], [-2.007, 2.838, -4.013], [-2.007, 7.095, -2.007], [-6.02, 7.095, -2.007], [2.007, 7.095, -2.007], [6.02, 7.095, -2.007], [-8.027, 5.676, -2.007], [4.013, 5.676, -2.007], [-4.013, 5.676, -2.007], [0.0, 5.676, -2.007], [0.0, 9.932, 0.0], [4.013, 4.257, 0.0], [-4.013, 4.257, 0.0], [0.0, 4.257, 0.0], [2.007, 2.838, 0.0], [-2.007, 2.838, 0.0], [-2.007, 8.514, 0.0], [2.007, 8.514, 0.0], [-6.02, 7.095, 2.007], [6.02, 7.095, 2.007], [-2.007, 7.095, 2.007], [2.007, 7.095, 2.007], [4.013, 5.676, 2.007], [0.0, 5.676, 2.007], [-8.027, 5.676, 2.007], [-4.013, 5.676, 2.007], [4.013, 4.257, 4.013], [0.0, 4.257, 4.013], [0.0, 9.932, 4.013], [-4.013, 4.257, 4.013], [-2.007, 2.838, 4.013], [2.007, 8.514, 4.013], [2.007, 2.838, 4.013], [-2.007, 8.514, 4.013], [6.02, 7.095, 6.02], [2.007, 7.095, 6.02], [-6.02, 7.095, 6.02], [-2.007, 7.095, 6.02], [0.0, 5.676, 6.02], [-4.013, 5.676, 6.02], [4.013, 5.676, 6.02], [0.0, 0.0, 6.02], [-4.078, 4.176, 7.961], [2.074, 2.924, 7.962], [0.01, 4.225, 7.99], [-2.005, 2.863, 8.0], [4.061, 4.318, 8.072], [1.944, 8.482, 8.026], [-0.01, 9.952, 8.094], [-2.028, 8.485, 8.121], [-4.203, 5.485, 9.996], [2.142, 1.642, 10.011], [-0.044, 5.541, 10.032], [-1.951, 1.533, 10.04], [0.13, 0.199, 10.049], [-2.136, 6.84, 10.045], [4.065, 5.796, 10.059], [1.918, 7.054, 10.049], [1.277, 9.424, 11.347], [2.5, 2.766, 12.311], [-0.118, 4.737, 12.384], [-4.388, 4.356, 12.362], [-1.867, 2.315, 12.391], [-1.013, 9.182, 12.479], [4.289, 5.348, 12.466], [-2.613, 6.91, 12.479], [-7.282, 6.027, 12.711], [1.684, 7.241, 12.712], [3.965, 7.673, 13.921], [2.094, 5.014, 13.945], [-3.214, 8.928, 13.979], [-2.3, 4.548, 13.933], [0.319, 2.572, 13.971], [-4.933, 6.443, 14.015], [1.296, 9.529, 14.039], [6.512, 5.731, 14.028], [-0.528, 6.976, 14.081], [3.447, 4.153, 15.029], [-1.01, 3.543, 15.012], [2.66, 8.582, 15.037], [1.691, 1.66, 15.036], [5.21, 6.712, 15.039], [-3.614, 5.461, 15.039], [-0.125, 10.468, 15.06], [3.039, 6.348, 15.047], [0.819, 5.987, 15.058], [-1.883, 7.97, 15.072], [-3.188, 3.265, 15.067], [1.215, 3.806, 15.112], [-5.834, 5.159, 15.128], [-0.582, 1.33, 15.122], [-4.077, 7.679, 15.146], [5.675, 4.466, 15.16], [0.35, 8.275, 15.163], [-1.438, 5.727, 15.16], [1.714, 7.305, 16.15], [-7.232, 6.066, 16.161], [4.337, 5.431, 16.183], [-4.521, 4.188, 16.182], [2.576, 2.901, 16.194], [-1.897, 2.288, 16.183], [-0.099, 4.774, 16.201], [-2.755, 6.71, 16.213], [-0.986, 9.221, 16.224], [-5.883, 5.121, 17.199], [-0.549, 1.33, 17.202], [3.023, 6.374, 17.211], [-3.214, 3.227, 17.219], [0.376, 8.256, 17.209], [5.687, 4.493, 17.224], [1.244, 3.842, 17.222], [-4.105, 7.646, 17.228], [-1.423, 5.74, 17.23], [2.593, 8.584, 17.261], [0.808, 6.055, 17.276], [5.25, 6.687, 17.281], [1.686, 1.633, 17.287], [3.472, 4.161, 17.294], [-0.083, 10.489, 17.292], [-3.648, 5.441, 17.3], [-0.994, 3.523, 17.299], [-1.868, 7.957, 17.321], [3.916, 7.638, 18.321], [-2.321, 4.486, 18.337], [-0.522, 7.008, 18.332], [6.594, 5.75, 18.325], [0.349, 2.581, 18.326], [2.136, 5.114, 18.326], [1.254, 9.533, 18.311], [-5.0, 6.378, 18.328], [-3.213, 8.905, 18.34], [2.584, 8.581, 19.366], [-3.657, 5.433, 19.375], [-1.864, 7.956, 19.375], [5.254, 6.689, 19.369], [-0.981, 3.533, 19.374], [0.81, 6.058, 19.373], [-0.086, 10.475, 19.365], [1.695, 1.647, 19.372], [3.476, 4.173, 19.375], [-3.214, 3.216, 19.441], [-1.42, 5.745, 19.444], [0.367, 8.274, 19.44], [-0.538, 1.325, 19.443], [1.25, 3.844, 19.438], [3.034, 6.371, 19.44], [-5.886, 5.113, 19.438], [-4.101, 7.635, 19.446], [5.712, 4.488, 19.448], [4.371, 5.431, 20.49], [-1.877, 2.271, 20.483], [-0.081, 4.799, 20.483], [-0.976, 9.221, 20.485], [-7.226, 6.06, 20.482], [2.592, 2.913, 20.484], [1.7, 7.321, 20.485], [-4.55, 4.167, 20.481], [-2.757, 6.699, 20.484], [3.034, 6.369, 21.533], [-3.219, 3.206, 21.526], [-1.415, 5.749, 21.519], [5.713, 4.488, 21.533], [-0.54, 1.322, 21.53], [1.263, 3.862, 21.531], [0.364, 8.269, 21.518], [-5.885, 5.114, 21.52], [-4.085, 7.657, 21.528], [5.263, 6.686, 21.605], [-0.974, 3.53, 21.584], [0.818, 6.053, 21.601], [-0.091, 10.481, 21.602], [1.698, 1.647, 21.586], [3.486, 4.168, 21.607], [2.593, 8.577, 21.6], [-3.652, 5.43, 21.584], [-1.867, 7.96, 21.602], [-3.199, 8.92, 22.662], [6.59, 5.744, 22.663], [0.364, 2.594, 22.626], [-0.52, 7.015, 22.633], [1.247, 9.528, 22.633], [-4.986, 6.392, 22.618], [2.162, 5.117, 22.666], [3.92, 7.619, 22.658], [-2.313, 4.477, 22.615]]}, "structure_relaxed_in_r2scan": {"lattice_angstrom": [[8.027, 5.676, 0.0], [-8.027, 5.676, 0.0], [-0.614, -0.948, 38.852]], "species": ["H", "H", "H", "H", "H", "H", "H", "H", "H", "H", "H", "H", "H", "H", "H", "H", "H", "H", "Ti", "Ti", "Ti", "Ti", "Ti", "Ti", "Ti", "Ti", "Ti", "H", "H", "H", "H", "H", "H", "H", "H", "H", "H", "H", "H", "H", "H", "H", "H", "H", "H", "Ti", "Ti", "Ti", "Ti", "Ti", "Ti", "Ti", "Ti", "Ti", "Ge", "Ge", "Ge", "Ge", "Ge", "Ge", "Ge", "Ge", "Ge", "Ge", "Ge", "Ge", "Ge", "Ge", "Ge", "Ge", "Ge", "Ge", "Ge", "Ge", "Ge", "Ge", "Ge", "Ge", "Ge", "Ge", "Ge", "Ge", "Ge", "Ge", "Ge", "Ge", "Ge", "Ge", "Ge", "Ge", "Ge", "Ge", "Ge", "Ge", "Ge", "Ge", "Ge", "Ge", "Ge", "Ge", "Ge", "Ge", "Ge", "Ge", "Ge", "Ge", "Ge", "Ge", "Ge", "Ge", "Ge", "Ge", "Ge", "Ge", "Ge", "Ge", "Ge", "Ge", "Ge", "Ge", "Ge", "Ge", "Ge", "Ge", "Ge", "Ge", "Ge", "Ge", "Ge", "Ge", "Ge", "Ge", "Ge", "Ge", "Ge", "Ge", "Ge", "Ge", "Ge", "Ge", "Ge", "Ge", "Ge", "Ge", "Ge", "Ti", "Ge", "Ge", "Ge", "Ge", "Ge", "Ge", "Ge", "Ge", "Ge", "Ti", "Ti", "Ti", "Ti", "Ti", "Ti", "Ti", "Ti", "Ti", "H", "H", "H", "H", "H", "H", "H", "H", "H", "H", "H", "H", "H", "H", "H", "H", "H", "H", "Ti", "Ti", "Ti", "Ti", "Ti", "Ti", "Ti", "Ti", "Ti", "H", "H", "H", "H", "H", "H", "H", "H", "H", "H", "H", "H", "H", "H", "H", "H", "H", "H", "Ti", "Ti", "Ti", "Ti", "Ti", "Ti", "Ti", "Ti", "Ti", "H", "H", "H", "H", "H", "H", "H", "H", "H", "H", "H", "H", "H", "H", "H", "H", "H", "H", "Ti", "Ti", "Ti", "Ti", "Ti", "Ti", "Ti", "Ti", "Ti", "H", "H", "H", "H", "H", "H", "H", "H", "H", "H", "H", "H", "H", "H", "H", "H", "H", "H", "Ti", "Ti", "Ti", "Ti", "Ti", "Ti", "Ti", "Ti", "Ti"], "cartesian_positions_angstrom": [[-0.385, 4.475, -15.319], [1.428, 7.009, -15.29], [3.174, 9.513, -15.305], [-3.035, 6.391, -15.338], [5.869, 7.615, -15.281], [-1.218, 8.941, -15.302], [0.526, 11.438, -15.286], [4.105, 5.15, -15.277], [2.333, 2.623, -15.314], [-2.593, 4.166, -15.266], [0.979, 9.226, -15.231], [3.636, 7.313, -15.205], [0.078, 2.282, -15.24], [-5.269, 6.088, -15.272], [6.344, 5.453, -15.2], [-0.804, 6.688, -15.274], [1.875, 4.808, -15.239], [-3.48, 8.608, -15.258], [-1.273, 3.204, -14.214], [2.282, 8.268, -14.172], [-3.945, 5.121, -14.283], [0.513, 5.731, -14.242], [-0.324, 10.179, -14.164], [4.988, 6.381, -14.135], [1.442, 1.364, -14.236], [-2.122, 7.659, -14.279], [3.224, 3.885, -14.202], [-2.632, 4.185, -13.22], [0.984, 9.224, -13.09], [0.09, 2.246, -13.158], [3.579, 7.302, -13.11], [-0.835, 6.653, -13.188], [3.162, 9.596, -13.115], [-5.229, 6.12, -13.186], [6.4, 5.463, -13.104], [5.899, 7.649, -13.05], [1.856, 4.842, -13.154], [-0.392, 4.496, -13.108], [0.578, 11.48, -13.065], [1.388, 6.962, -13.072], [-3.434, 8.589, -13.204], [-3.033, 6.388, -13.161], [-1.209, 8.856, -13.104], [4.083, 5.12, -13.04], [2.346, 2.594, -13.098], [4.482, 8.648, -12.12], [-6.101, 4.941, -12.03], [7.353, 6.712, -11.878], [-1.775, 5.419, -12.113], [0.049, 7.831, -12.039], [0.969, 3.542, -12.131], [2.634, 6.046, -11.879], [-4.29, 7.345, -12.098], [5.498, 4.128, -12.09], [5.012, 6.419, -10.798], [-1.311, 3.289, -10.697], [1.633, 1.562, -10.372], [2.224, 8.363, -10.687], [-0.248, 10.066, -10.695], [0.33, 5.532, -10.392], [-2.134, 7.531, -10.436], [-3.914, 5.222, -10.433], [3.247, 3.803, -10.72], [-1.022, 0.896, -9.252], [3.106, 6.151, -9.252], [0.115, 4.421, -8.079], [-1.899, 3.008, -8.002], [-2.045, 8.415, -8.089], [2.098, 8.527, -8.113], [-0.071, 9.9, -8.094], [-3.967, 4.348, -8.082], [3.924, 4.085, -7.976], [1.894, 2.696, -8.074], [2.007, 7.095, -6.02], [-2.007, 7.095, -6.02], [6.02, 7.095, -6.02], [-6.02, 7.095, -6.02], [-4.013, 5.676, -6.02], [0.0, 0.0, -6.02], [0.0, 5.676, -6.02], [4.013, 5.676, -6.02], [-4.013, 4.257, -4.013], [0.0, 9.932, -4.013], [0.0, 4.257, -4.013], [4.013, 4.257, -4.013], [-2.007, 8.514, -4.013], [2.007, 2.838, -4.013], [2.007, 8.514, -4.013], [-2.007, 2.838, -4.013], [-2.007, 7.095, -2.007], [-6.02, 7.095, -2.007], [2.007, 7.095, -2.007], [6.02, 7.095, -2.007], [-8.027, 5.676, -2.007], [4.013, 5.676, -2.007], [-4.013, 5.676, -2.007], [0.0, 5.676, -2.007], [0.0, 9.932, 0.0], [4.013, 4.257, 0.0], [-4.013, 4.257, 0.0], [0.0, 4.257, 0.0], [2.007, 2.838, 0.0], [-2.007, 2.838, 0.0], [-2.007, 8.514, 0.0], [2.007, 8.514, 0.0], [-6.02, 7.095, 2.007], [6.02, 7.095, 2.007], [-2.007, 7.095, 2.007], [2.007, 7.095, 2.007], [4.013, 5.676, 2.007], [0.0, 5.676, 2.007], [-8.027, 5.676, 2.007], [-4.013, 5.676, 2.007], [4.013, 4.257, 4.013], [0.0, 4.257, 4.013], [0.0, 9.932, 4.013], [-4.013, 4.257, 4.013], [-2.007, 2.838, 4.013], [2.007, 8.514, 4.013], [2.007, 2.838, 4.013], [-2.007, 8.514, 4.013], [6.02, 7.095, 6.02], [2.007, 7.095, 6.02], [-6.02, 7.095, 6.02], [-2.007, 7.095, 6.02], [0.0, 5.676, 6.02], [-4.013, 5.676, 6.02], [4.013, 5.676, 6.02], [0.0, 0.0, 6.02], [-4.074, 4.172, 7.949], [2.074, 2.915, 7.962], [0.015, 4.228, 7.984], [-1.999, 2.875, 7.984], [4.069, 4.303, 8.058], [1.95, 8.481, 8.017], [-0.008, 9.958, 8.114], [-2.026, 8.466, 8.14], [-4.207, 5.463, 9.978], [2.147, 1.645, 10.018], [-0.038, 5.535, 10.03], [-1.978, 1.573, 10.032], [0.092, 0.256, 10.075], [-2.143, 6.808, 10.039], [4.079, 5.782, 10.041], [1.943, 7.019, 10.023], [1.1, 9.376, 11.268], [2.462, 2.767, 12.302], [-0.119, 4.745, 12.384], [-4.412, 4.349, 12.288], [-1.912, 2.375, 12.374], [-1.134, 9.181, 12.446], [4.277, 5.351, 12.45], [-2.622, 6.95, 12.449], [-7.299, 6.066, 12.629], [1.755, 7.209, 12.601], [3.956, 7.692, 13.926], [2.095, 5.011, 13.921], [-3.262, 8.933, 13.978], [-2.316, 4.608, 13.898], [0.276, 2.559, 13.953], [-4.955, 6.432, 13.956], [1.352, 9.549, 13.853], [6.517, 5.73, 13.97], [-0.474, 7.005, 14.008], [3.422, 4.156, 15.007], [-1.023, 3.574, 14.972], [2.648, 8.61, 14.969], [1.674, 1.659, 14.98], [5.219, 6.716, 14.985], [-3.628, 5.494, 14.985], [-0.089, 10.478, 14.948], [3.041, 6.353, 15.004], [0.834, 6.013, 14.999], [-1.863, 7.97, 14.998], [-3.194, 3.296, 15.015], [1.204, 3.807, 15.056], [-5.852, 5.15, 15.024], [-0.598, 1.323, 15.064], [-4.109, 7.66, 15.085], [5.677, 4.484, 15.086], [0.411, 8.31, 15.029], [-1.412, 5.778, 15.072], [1.722, 7.321, 16.08], [-7.239, 6.068, 16.093], [4.346, 5.431, 16.118], [-4.53, 4.214, 16.104], [2.554, 2.894, 16.134], [-1.899, 2.297, 16.111], [-0.096, 4.801, 16.129], [-2.748, 6.737, 16.145], [-0.955, 9.229, 16.092], [-5.886, 5.134, 17.132], [-0.554, 1.339, 17.139], [3.024, 6.379, 17.144], [-3.217, 3.251, 17.146], [0.385, 8.278, 17.126], [5.706, 4.488, 17.142], [1.234, 3.855, 17.156], [-4.107, 7.655, 17.161], [-1.421, 5.761, 17.159], [2.59, 8.607, 17.178], [0.818, 6.073, 17.197], [5.253, 6.695, 17.198], [1.672, 1.636, 17.213], [3.47, 4.166, 17.209], [-0.085, 10.486, 17.194], [-3.652, 5.46, 17.213], [-1.0, 3.544, 17.207], [-1.853, 7.988, 17.216], [3.917, 7.649, 18.238], [-2.322, 4.504, 18.257], [-0.517, 7.026, 18.245], [6.595, 5.748, 18.243], [0.336, 2.593, 18.249], [2.136, 5.113, 18.252], [1.258, 9.546, 18.23], [-4.999, 6.391, 18.259], [-3.204, 8.912, 18.254], [2.585, 8.592, 19.278], [-3.657, 5.448, 19.291], [-1.86, 7.969, 19.285], [5.253, 6.696, 19.279], [-0.992, 3.545, 19.286], [0.805, 6.067, 19.284], [-0.084, 10.486, 19.278], [1.687, 1.661, 19.285], [3.477, 4.175, 19.286], [-3.218, 3.23, 19.339], [-1.419, 5.764, 19.343], [0.369, 8.286, 19.34], [-0.545, 1.332, 19.343], [1.244, 3.854, 19.344], [3.033, 6.383, 19.34], [-5.89, 5.126, 19.342], [-4.098, 7.651, 19.349], [5.714, 4.493, 19.349], [4.369, 5.435, 20.38], [-1.885, 2.277, 20.377], [-0.092, 4.802, 20.378], [-0.969, 9.228, 20.384], [-7.226, 6.075, 20.38], [2.59, 2.918, 20.381], [1.698, 7.328, 20.38], [-4.552, 4.177, 20.38], [-2.755, 6.712, 20.384], [3.029, 6.374, 21.42], [-3.226, 3.21, 21.414], [-1.419, 5.756, 21.413], [5.716, 4.499, 21.421], [-0.542, 1.337, 21.417], [1.251, 3.862, 21.417], [0.365, 8.277, 21.417], [-5.888, 5.128, 21.412], [-4.085, 7.671, 21.418], [5.259, 6.691, 21.485], [-0.983, 3.535, 21.467], [0.809, 6.06, 21.476], [-0.086, 10.492, 21.48], [1.695, 1.661, 21.472], [3.484, 4.177, 21.486], [2.586, 8.586, 21.477], [-3.653, 5.443, 21.461], [-1.861, 7.971, 21.481], [-3.191, 8.931, 22.53], [6.601, 5.751, 22.524], [0.357, 2.598, 22.505], [-0.519, 7.014, 22.51], [1.247, 9.542, 22.51], [-4.981, 6.402, 22.489], [2.144, 5.117, 22.521], [3.912, 7.619, 22.527], [-2.325, 4.48, 22.484]]}}, {"contact_face": "(110)", "contact_strains_percent": [4.7, 2.6], "area_angstrom2": 91.1, "formula": "H108Ge105Ti65", "electron_barrier_eV": 0.48, "hole_barrier_eV": 0.18, "interface_energy_J_per_m2": 0.97, "rough_electron_barriers_at_the_semiconductors_upper_and_lower_faces_from_the_field_in_its_middle_eV": [0.53, 0.43], "k_mesh": [4, 2, 1], "largest_force_eV_per_angstrom": 0.048, "relaxation_settled": true, "thickest_mixed_layer_angstrom": 1.8, "contact_atoms": 173, "contact_atoms_over_3.6_angstrom_from_the_semiconductors": 111, "structure_from_the_learned_potential": {"lattice_angstrom": [[4.013, 5.676, 0.0], [-12.04, 5.676, 0.0], [-4.93, 3.44, 40.691]], "species": ["H", "H", "H", "H", "H", "H", "H", "H", "H", "H", "H", "H", "H", "H", "H", "H", "H", "H", "Ti", "Ti", "Ti", "Ti", "Ti", "Ti", "Ti", "Ti", "Ti", "H", "H", "H", "H", "H", "H", "H", "H", "H", "H", "H", "H", "H", "H", "H", "H", "H", "H", "Ti", "Ti", "Ti", "Ti", "Ti", "Ti", "Ti", "Ti", "Ti", "Ge", "Ge", "Ge", "Ge", "Ge", "Ge", "Ge", "Ge", "Ge", "Ti", "Ge", "Ge", "Ge", "Ge", "Ge", "Ge", "Ge", "Ge", "Ge", "Ge", "Ge", "Ge", "Ge", "Ge", "Ge", "Ge", "Ge", "Ge", "Ge", "Ge", "Ge", "Ge", "Ge", "Ge", "Ge", "Ge", "Ge", "Ge", "Ge", "Ge", "Ge", "Ge", "Ge", "Ge", "Ge", "Ge", "Ge", "Ge", "Ge", "Ge", "Ge", "Ge", "Ge", "Ge", "Ge", "Ge", "Ge", "Ge", "Ge", "Ge", "Ge", "Ge", "Ge", "Ge", "Ge", "Ge", "Ge", "Ge", "Ge", "Ge", "Ge", "Ge", "Ge", "Ge", "Ge", "Ge", "Ge", "Ge", "Ge", "Ge", "Ge", "Ge", "Ge", "Ge", "Ge", "Ge", "Ge", "Ge", "Ge", "Ge", "Ge", "Ge", "Ge", "Ge", "Ge", "Ge", "Ge", "Ge", "Ge", "Ti", "Ge", "Ge", "Ge", "Ge", "Ge", "Ge", "Ge", "Ti", "Ti", "Ti", "Ti", "Ti", "Ti", "Ti", "Ti", "Ti", "H", "H", "H", "H", "H", "H", "H", "H", "H", "H", "H", "H", "H", "H", "H", "H", "H", "H", "Ti", "Ti", "Ti", "Ti", "Ti", "Ti", "Ti", "Ti", "Ti", "H", "H", "H", "H", "H", "H", "H", "H", "H", "H", "H", "H", "H", "H", "H", "H", "H", "H", "Ti", "Ti", "Ti", "Ti", "Ti", "Ti", "Ti", "Ti", "Ti", "H", "H", "H", "H", "H", "H", "H", "H", "H", "H", "H", "H", "H", "H", "H", "H", "H", "H", "Ti", "Ti", "Ti", "Ti", "Ti", "Ti", "Ti", "Ti", "Ti", "H", "H", "H", "H", "H", "H", "H", "H", "H", "H", "H", "H", "H", "H", "H", "H", "H", "H", "Ti", "Ti", "Ti", "Ti", "Ti", "Ti", "Ti", "Ti", "Ti"], "cartesian_positions_angstrom": [[-6.014, 5.395, -17.306], [-4.673, 3.438, -17.302], [-4.214, 6.638, -17.295], [-7.785, 4.146, -17.27], [-7.316, 7.35, -17.225], [-5.565, 8.58, -17.251], [-2.846, 4.719, -17.263], [-2.434, 7.896, -17.284], [-9.154, 6.071, -17.192], [-8.651, 9.215, -17.164], [-1.087, 5.965, -17.236], [0.728, 7.244, -17.198], [-6.869, 10.525, -17.16], [2.054, 5.396, -17.158], [-1.534, 2.822, -17.176], [0.29, 4.116, -17.148], [1.609, 2.276, -17.129], [-0.177, 0.982, -17.12], [-4.448, 5.022, -16.296], [-7.558, 5.73, -16.23], [-7.079, 8.95, -16.122], [-0.879, 7.558, -16.219], [-3.999, 8.232, -16.239], [-1.317, 4.411, -16.141], [-1.749, 1.257, -16.053], [1.866, 3.866, -16.049], [-10.665, 6.388, -16.024], [-7.24, 7.299, -15.173], [-4.205, 6.591, -15.255], [-5.995, 5.308, -15.199], [-7.803, 4.15, -15.151], [-2.949, 4.695, -15.144], [-2.444, 7.885, -15.155], [-4.734, 3.475, -15.159], [-5.518, 8.574, -15.086], [0.63, 7.256, -15.058], [-9.039, 6.088, -15.02], [0.259, 4.179, -15.036], [-1.088, 6.02, -15.082], [-8.566, 9.338, -14.94], [1.671, 2.298, -14.97], [-1.617, 2.873, -15.019], [-6.871, 10.48, -14.92], [-0.196, 0.947, -14.901], [2.107, 5.393, -14.88], [-5.719, 6.868, -14.176], [-8.643, 7.709, -14.009], [-2.718, 6.294, -14.113], [-6.27, 3.796, -14.06], [-3.277, 3.172, -13.999], [-0.013, 2.625, -13.948], [-9.272, 4.469, -13.936], [0.454, 5.734, -13.906], [-8.31, 10.762, -13.544], [-4.033, 8.138, -12.724], [-10.442, 6.653, -12.604], [-1.5, 4.541, -12.587], [-1.898, 1.427, -12.515], [-7.416, 5.666, -12.491], [1.908, 3.756, -12.397], [-4.532, 5.013, -12.398], [-1.126, 7.66, -12.383], [-6.66, 8.612, -12.214], [-0.109, 2.945, -11.152], [-4.098, 5.898, -10.117], [-1.859, 7.035, -10.068], [-8.042, 11.016, -10.226], [0.004, 5.405, -10.057], [-7.945, 5.86, -10.042], [-10.165, 6.952, -9.985], [-6.078, 7.441, -9.993], [-1.972, 1.173, -9.97], [-4.02, 4.33, -8.124], [-2.052, 2.81, -8.073], [-5.978, 2.846, -8.077], [-7.963, 4.312, -8.083], [1.992, 2.793, -8.015], [-0.018, 4.17, -7.959], [-8.068, 9.923, -8.015], [-5.998, 8.65, -7.921], [-6.02, 7.095, -6.02], [-2.007, 7.095, -6.02], [-10.033, 7.095, -6.02], [-2.007, 1.419, -6.02], [-8.027, 5.676, -6.02], [-4.013, 5.676, -6.02], [0.0, 0.0, -6.02], [0.0, 5.676, -6.02], [-8.027, 4.257, -4.013], [-4.013, 4.257, -4.013], [-8.027, 9.932, -4.013], [0.0, 4.257, -4.013], [-6.02, 8.514, -4.013], [-6.02, 2.838, -4.013], [2.007, 2.838, -4.013], [-2.007, 2.838, -4.013], [-6.02, 7.095, -2.007], [-2.007, 7.095, -2.007], [-10.033, 7.095, -2.007], [-2.007, 1.419, -2.007], [-8.027, 5.676, -2.007], [-4.013, 5.676, -2.007], [0.0, 0.0, -2.007], [0.0, 5.676, -2.007], [-8.027, 4.257, 0.0], [-4.013, 4.257, 0.0], [-8.027, 9.932, 0.0], [0.0, 4.257, 0.0], [-6.02, 8.514, 0.0], [-6.02, 2.838, 0.0], [2.007, 2.838, 0.0], [-2.007, 2.838, 0.0], [-6.02, 7.095, 2.007], [-2.007, 7.095, 2.007], [-10.033, 7.095, 2.007], [-2.007, 1.419, 2.007], [-8.027, 5.676, 2.007], [-4.013, 5.676, 2.007], [0.0, 0.0, 2.007], [0.0, 5.676, 2.007], [-8.027, 4.257, 4.013], [-4.013, 4.257, 4.013], [-8.027, 9.932, 4.013], [0.0, 4.257, 4.013], [-6.02, 8.514, 4.013], [-6.02, 2.838, 4.013], [2.007, 2.838, 4.013], [-2.007, 2.838, 4.013], [-6.02, 7.095, 6.02], [-2.007, 7.095, 6.02], [-10.033, 7.095, 6.02], [-2.007, 1.419, 6.02], [-8.027, 5.676, 6.02], [-4.013, 5.676, 6.02], [0.0, 0.0, 6.02], [0.0, 5.676, 6.02], [-4.041, 4.154, 7.947], [-8.039, 4.221, 7.996], [2.059, 2.932, 8.009], [-0.034, 4.254, 8.026], [-6.032, 8.513, 8.033], [-2.055, 8.477, 8.025], [-7.973, 10.025, 8.091], [-2.019, 2.783, 8.102], [-4.056, 5.483, 9.956], [-2.155, 7.001, 9.989], [-6.014, 7.048, 10.01], [-7.949, 5.539, 10.053], [0.087, 0.222, 10.055], [-0.012, 5.691, 10.036], [-9.829, 7.295, 10.091], [-2.02, 1.618, 10.356], [-0.284, 4.027, 11.969], [-9.856, 5.439, 12.095], [-6.255, 8.184, 12.198], [-3.628, 4.402, 12.186], [-3.091, 7.456, 12.323], [-7.098, 4.856, 12.367], [-9.403, 8.23, 12.395], [3.485, 5.85, 12.495], [-0.006, 6.569, 12.67], [-2.026, 2.361, 13.162], [-5.026, 6.117, 13.709], [-5.324, 2.999, 13.72], [1.489, 4.714, 13.817], [-7.581, 9.652, 13.932], [-4.508, 9.128, 13.95], [-8.018, 6.64, 13.976], [-1.86, 5.453, 13.924], [0.911, 1.573, 14.047], [-3.714, 2.579, 14.695], [-2.005, 3.747, 14.717], [1.63, 6.357, 14.778], [-0.771, 1.979, 14.776], [-5.171, 4.533, 14.836], [-3.474, 5.762, 14.862], [-0.194, 5.032, 14.852], [-1.586, 7.073, 14.874], [-2.866, 8.861, 14.903], [-4.718, 7.538, 14.964], [-6.441, 6.317, 14.979], [-11.359, 5.618, 15.003], [1.134, 3.215, 14.963], [2.938, 4.379, 14.998], [-8.265, 5.037, 15.02], [-6.043, 9.422, 15.043], [-9.572, 6.916, 15.072], [-7.803, 8.164, 15.075], [0.045, 6.68, 15.826], [-3.574, 4.095, 15.873], [3.092, 6.04, 15.967], [-0.492, 3.502, 15.938], [-3.115, 7.27, 16.003], [-6.673, 4.729, 16.038], [-9.821, 5.329, 16.092], [-6.237, 7.854, 16.126], [-9.376, 8.521, 16.119], [-3.781, 2.534, 16.969], [-0.22, 5.106, 16.977], [-1.51, 6.955, 16.99], [1.529, 6.353, 17.007], [-3.352, 5.67, 17.017], [-2.037, 3.812, 16.997], [-5.087, 4.413, 17.034], [-0.685, 1.933, 17.03], [-11.408, 5.682, 17.105], [-2.882, 8.825, 17.078], [1.052, 3.19, 17.073], [2.898, 4.468, 17.092], [-8.234, 5.021, 17.124], [-4.649, 7.546, 17.109], [-6.462, 6.27, 17.134], [-9.598, 6.919, 17.144], [-6.017, 9.437, 17.157], [-7.808, 8.185, 17.158], [-7.594, 9.785, 18.183], [-8.031, 6.599, 18.193], [-4.435, 9.122, 18.176], [1.309, 4.781, 18.098], [0.856, 1.601, 18.146], [-1.776, 5.387, 18.068], [-2.247, 2.242, 18.075], [-4.881, 5.968, 18.144], [-5.317, 2.834, 18.093], [-6.013, 9.43, 19.229], [-6.444, 6.275, 19.226], [-2.853, 8.81, 19.207], [2.86, 4.44, 19.201], [-9.615, 6.932, 19.22], [-0.238, 5.087, 19.174], [-0.707, 1.934, 19.187], [-3.311, 5.678, 19.191], [-3.776, 2.548, 19.182], [-11.376, 5.696, 19.221], [-7.794, 8.186, 19.238], [-8.231, 5.013, 19.242], [1.547, 6.351, 19.172], [1.1, 3.197, 19.188], [-1.552, 6.944, 19.174], [-2.014, 3.817, 19.161], [-4.662, 7.537, 19.226], [-5.113, 4.395, 19.2], [-9.376, 8.521, 20.262], [-9.807, 5.341, 20.279], [-6.225, 7.852, 20.29], [-0.464, 3.513, 20.249], [3.1, 6.021, 20.253], [-3.557, 4.119, 20.27], [-0.004, 6.658, 20.26], [-6.663, 4.706, 20.291], [-3.099, 7.247, 20.282], [-7.805, 8.159, 21.323], [-8.235, 4.998, 21.346], [-4.659, 7.537, 21.368], [1.096, 3.177, 21.306], [-11.387, 5.66, 21.306], [-2.004, 3.835, 21.348], [1.551, 6.357, 21.328], [-5.104, 4.424, 21.373], [-1.542, 6.97, 21.365], [2.898, 4.43, 21.311], [-9.573, 6.924, 21.322], [-5.987, 9.425, 21.346], [-0.245, 5.088, 21.329], [-0.698, 1.932, 21.312], [-3.34, 5.684, 21.368], [-3.801, 2.553, 21.347], [-6.429, 6.273, 21.366], [-2.872, 8.812, 21.368], [0.873, 1.573, 22.345], [-7.573, 9.748, 22.367], [-8.006, 6.577, 22.396], [-2.246, 2.26, 22.407], [1.328, 4.765, 22.366], [-5.334, 2.871, 22.461], [-1.787, 5.406, 22.444], [-4.434, 9.11, 22.438], [-4.882, 5.984, 22.476]]}, "structure_relaxed_in_r2scan": {"lattice_angstrom": [[4.013, 5.676, 0.0], [-12.04, 5.676, 0.0], [-4.937, 3.441, 40.437]], "species": ["H", "H", "H", "H", "H", "H", "H", "H", "H", "H", "H", "H", "H", "H", "H", "H", "H", "H", "Ti", "Ti", "Ti", "Ti", "Ti", "Ti", "Ti", "Ti", "Ti", "H", "H", "H", "H", "H", "H", "H", "H", "H", "H", "H", "H", "H", "H", "H", "H", "H", "H", "Ti", "Ti", "Ti", "Ti", "Ti", "Ti", "Ti", "Ti", "Ti", "Ge", "Ge", "Ge", "Ge", "Ge", "Ge", "Ge", "Ge", "Ge", "Ti", "Ge", "Ge", "Ge", "Ge", "Ge", "Ge", "Ge", "Ge", "Ge", "Ge", "Ge", "Ge", "Ge", "Ge", "Ge", "Ge", "Ge", "Ge", "Ge", "Ge", "Ge", "Ge", "Ge", "Ge", "Ge", "Ge", "Ge", "Ge", "Ge", "Ge", "Ge", "Ge", "Ge", "Ge", "Ge", "Ge", "Ge", "Ge", "Ge", "Ge", "Ge", "Ge", "Ge", "Ge", "Ge", "Ge", "Ge", "Ge", "Ge", "Ge", "Ge", "Ge", "Ge", "Ge", "Ge", "Ge", "Ge", "Ge", "Ge", "Ge", "Ge", "Ge", "Ge", "Ge", "Ge", "Ge", "Ge", "Ge", "Ge", "Ge", "Ge", "Ge", "Ge", "Ge", "Ge", "Ge", "Ge", "Ge", "Ge", "Ge", "Ge", "Ge", "Ge", "Ge", "Ge", "Ge", "Ge", "Ge", "Ge", "Ti", "Ge", "Ge", "Ge", "Ge", "Ge", "Ge", "Ge", "Ti", "Ti", "Ti", "Ti", "Ti", "Ti", "Ti", "Ti", "Ti", "H", "H", "H", "H", "H", "H", "H", "H", "H", "H", "H", "H", "H", "H", "H", "H", "H", "H", "Ti", "Ti", "Ti", "Ti", "Ti", "Ti", "Ti", "Ti", "Ti", "H", "H", "H", "H", "H", "H", "H", "H", "H", "H", "H", "H", "H", "H", "H", "H", "H", "H", "Ti", "Ti", "Ti", "Ti", "Ti", "Ti", "Ti", "Ti", "Ti", "H", "H", "H", "H", "H", "H", "H", "H", "H", "H", "H", "H", "H", "H", "H", "H", "H", "H", "Ti", "Ti", "Ti", "Ti", "Ti", "Ti", "Ti", "Ti", "Ti", "H", "H", "H", "H", "H", "H", "H", "H", "H", "H", "H", "H", "H", "H", "H", "H", "H", "H", "Ti", "Ti", "Ti", "Ti", "Ti", "Ti", "Ti", "Ti", "Ti"], "cartesian_positions_angstrom": [[-6.023, 5.415, -17.157], [-4.688, 3.462, -17.122], [-4.221, 6.674, -17.126], [-7.798, 4.149, -17.123], [-7.324, 7.364, -17.104], [-5.566, 8.591, -17.112], [-2.86, 4.737, -17.095], [-2.457, 7.926, -17.117], [-9.167, 6.094, -17.088], [-8.684, 9.237, -17.018], [-1.095, 5.972, -17.064], [0.704, 7.252, -17.039], [-6.892, 10.53, -17.04], [2.04, 5.401, -16.997], [-1.548, 2.834, -17.021], [0.266, 4.125, -16.994], [1.6, 2.314, -17.01], [-0.211, 0.998, -16.995], [-4.457, 5.064, -16.145], [-7.585, 5.751, -16.131], [-7.091, 8.954, -16.011], [-0.912, 7.557, -16.065], [-4.015, 8.259, -16.051], [-1.33, 4.417, -15.98], [-1.768, 1.256, -15.914], [1.836, 3.888, -15.88], [-10.685, 6.422, -15.957], [-7.278, 7.312, -15.06], [-4.235, 6.624, -15.072], [-6.024, 5.363, -15.081], [-7.84, 4.199, -15.031], [-2.948, 4.696, -14.992], [-2.466, 7.905, -15.005], [-4.766, 3.498, -15.057], [-5.566, 8.573, -14.971], [0.617, 7.155, -14.918], [-9.088, 6.146, -14.937], [0.236, 4.19, -14.846], [-1.103, 5.994, -14.911], [-8.584, 9.387, -14.826], [1.635, 2.314, -14.846], [-1.597, 2.852, -14.894], [-6.951, 10.544, -14.854], [-0.188, 0.972, -14.772], [2.056, 5.422, -14.719], [-5.782, 6.895, -14.055], [-8.676, 7.776, -13.939], [-2.73, 6.3, -13.984], [-6.289, 3.848, -14.0], [-3.292, 3.075, -13.998], [-0.001, 2.629, -13.815], [-9.391, 4.536, -13.937], [0.406, 5.701, -13.673], [-8.301, 10.781, -13.396], [-4.073, 8.267, -12.652], [-10.432, 6.701, -12.435], [-1.635, 4.372, -12.396], [-1.842, 1.52, -12.379], [-7.568, 5.662, -12.462], [1.911, 3.733, -12.23], [-4.479, 4.992, -12.405], [-1.144, 7.664, -12.372], [-6.718, 8.684, -12.151], [-0.076, 3.041, -10.877], [-4.071, 5.878, -10.122], [-1.854, 7.08, -10.065], [-8.046, 10.999, -10.204], [0.041, 5.514, -10.051], [-7.895, 5.822, -10.005], [-10.117, 6.847, -9.939], [-6.056, 7.438, -10.004], [-1.937, 1.202, -9.905], [-4.02, 4.349, -8.116], [-2.045, 2.85, -8.047], [-5.961, 2.844, -8.057], [-7.949, 4.288, -8.056], [1.992, 2.779, -8.028], [-0.002, 4.196, -7.975], [-8.068, 9.899, -8.005], [-5.99, 8.632, -7.924], [-6.02, 7.095, -6.02], [-2.007, 7.095, -6.02], [-10.033, 7.095, -6.02], [-2.007, 1.419, -6.02], [-8.027, 5.676, -6.02], [-4.013, 5.676, -6.02], [0.0, 0.0, -6.02], [0.0, 5.676, -6.02], [-8.027, 4.257, -4.013], [-4.013, 4.257, -4.013], [-8.027, 9.932, -4.013], [0.0, 4.257, -4.013], [-6.02, 8.514, -4.013], [-6.02, 2.838, -4.013], [2.007, 2.838, -4.013], [-2.007, 2.838, -4.013], [-6.02, 7.095, -2.007], [-2.007, 7.095, -2.007], [-10.033, 7.095, -2.007], [-2.007, 1.419, -2.007], [-8.027, 5.676, -2.007], [-4.013, 5.676, -2.007], [0.0, 0.0, -2.007], [0.0, 5.676, -2.007], [-8.027, 4.257, 0.0], [-4.013, 4.257, 0.0], [-8.027, 9.932, 0.0], [0.0, 4.257, 0.0], [-6.02, 8.514, 0.0], [-6.02, 2.838, 0.0], [2.007, 2.838, 0.0], [-2.007, 2.838, 0.0], [-6.02, 7.095, 2.007], [-2.007, 7.095, 2.007], [-10.033, 7.095, 2.007], [-2.007, 1.419, 2.007], [-8.027, 5.676, 2.007], [-4.013, 5.676, 2.007], [0.0, 0.0, 2.007], [0.0, 5.676, 2.007], [-8.027, 4.257, 4.013], [-4.013, 4.257, 4.013], [-8.027, 9.932, 4.013], [0.0, 4.257, 4.013], [-6.02, 8.514, 4.013], [-6.02, 2.838, 4.013], [2.007, 2.838, 4.013], [-2.007, 2.838, 4.013], [-6.02, 7.095, 6.02], [-2.007, 7.095, 6.02], [-10.033, 7.095, 6.02], [-2.007, 1.419, 6.02], [-8.027, 5.676, 6.02], [-4.013, 5.676, 6.02], [0.0, 0.0, 6.02], [0.0, 5.676, 6.02], [-4.049, 4.168, 7.946], [-8.026, 4.238, 8.006], [2.052, 2.916, 8.003], [-0.039, 4.248, 8.02], [-6.014, 8.516, 8.031], [-2.047, 8.472, 8.029], [-7.973, 10.009, 8.085], [-2.032, 2.784, 8.096], [-4.029, 5.502, 9.958], [-2.119, 6.996, 10.01], [-5.986, 7.09, 10.031], [-7.912, 5.58, 10.048], [0.076, 0.266, 9.992], [0.019, 5.645, 10.054], [-9.829, 7.27, 10.066], [-2.049, 1.623, 10.346], [-0.267, 3.938, 11.994], [-9.852, 5.434, 12.117], [-6.242, 8.143, 12.271], [-3.589, 4.406, 12.151], [-3.029, 7.403, 12.359], [-7.108, 4.817, 12.35], [-9.429, 8.246, 12.382], [3.495, 5.868, 12.406], [-0.019, 6.556, 12.689], [-2.044, 2.361, 13.144], [-5.007, 6.079, 13.712], [-5.257, 3.01, 13.704], [1.52, 4.746, 13.818], [-7.61, 9.688, 13.928], [-4.474, 9.097, 13.988], [-8.003, 6.646, 13.986], [-1.818, 5.411, 13.968], [0.87, 1.601, 14.02], [-3.705, 2.586, 14.71], [-2.001, 3.726, 14.721], [1.634, 6.36, 14.776], [-0.789, 1.982, 14.758], [-5.152, 4.518, 14.834], [-3.437, 5.748, 14.858], [-0.159, 5.029, 14.826], [-1.562, 7.056, 14.845], [-2.823, 8.86, 14.884], [-4.693, 7.511, 14.942], [-6.433, 6.307, 14.952], [-11.374, 5.634, 14.949], [1.137, 3.228, 14.909], [2.934, 4.394, 14.971], [-8.25, 5.04, 14.966], [-6.039, 9.431, 14.982], [-9.582, 6.944, 14.997], [-7.8, 8.182, 15.023], [0.041, 6.673, 15.798], [-3.579, 4.105, 15.87], [3.099, 6.033, 15.948], [-0.464, 3.502, 15.899], [-3.087, 7.266, 15.979], [-6.674, 4.73, 16.003], [-9.818, 5.35, 16.001], [-6.235, 7.867, 16.086], [-9.374, 8.527, 16.073], [-3.783, 2.539, 16.939], [-0.211, 5.096, 16.95], [-1.504, 6.963, 16.974], [1.534, 6.353, 16.969], [-3.367, 5.679, 16.991], [-2.027, 3.793, 16.951], [-5.095, 4.423, 17.012], [-0.693, 1.938, 16.979], [-11.392, 5.68, 17.043], [-2.881, 8.83, 17.036], [1.068, 3.201, 17.025], [2.904, 4.46, 17.046], [-8.242, 5.038, 17.065], [-4.647, 7.547, 17.064], [-6.463, 6.284, 17.081], [-9.591, 6.919, 17.069], [-6.022, 9.463, 17.08], [-7.806, 8.198, 17.095], [-7.586, 9.788, 18.121], [-8.034, 6.613, 18.131], [-4.453, 9.137, 18.114], [1.325, 4.772, 18.063], [0.869, 1.596, 18.071], [-1.786, 5.377, 18.012], [-2.238, 2.239, 18.032], [-4.899, 5.985, 18.117], [-5.328, 2.846, 18.069], [-6.019, 9.451, 19.167], [-6.461, 6.294, 19.174], [-2.876, 8.826, 19.153], [2.875, 4.438, 19.136], [-9.613, 6.939, 19.148], [-0.241, 5.087, 19.101], [-0.693, 1.932, 19.112], [-3.32, 5.686, 19.131], [-3.78, 2.549, 19.119], [-11.374, 5.697, 19.138], [-7.801, 8.197, 19.166], [-8.252, 5.032, 19.167], [1.545, 6.349, 19.104], [1.1, 3.184, 19.117], [-1.566, 6.945, 19.111], [-2.019, 3.818, 19.097], [-4.68, 7.563, 19.168], [-5.135, 4.413, 19.148], [-9.375, 8.523, 20.182], [-9.819, 5.357, 20.207], [-6.245, 7.874, 20.225], [-0.46, 3.507, 20.167], [3.107, 6.019, 20.168], [-3.571, 4.128, 20.188], [-0.01, 6.654, 20.174], [-6.694, 4.725, 20.225], [-3.119, 7.261, 20.209], [-7.818, 8.183, 21.253], [-8.258, 5.022, 21.275], [-4.676, 7.559, 21.287], [1.097, 3.182, 21.216], [-11.394, 5.676, 21.232], [-2.013, 3.845, 21.24], [1.55, 6.358, 21.227], [-5.124, 4.437, 21.282], [-1.556, 6.986, 21.263], [2.893, 4.435, 21.222], [-9.592, 6.94, 21.239], [-6.01, 9.447, 21.267], [-0.248, 5.09, 21.228], [-0.7, 1.931, 21.214], [-3.362, 5.699, 21.272], [-3.818, 2.563, 21.246], [-6.462, 6.293, 21.287], [-2.902, 8.828, 21.282], [0.864, 1.588, 22.252], [-7.588, 9.772, 22.287], [-8.043, 6.599, 22.317], [-2.254, 2.265, 22.283], [1.329, 4.772, 22.258], [-5.356, 2.876, 22.348], [-1.792, 5.427, 22.312], [-4.458, 9.129, 22.349], [-4.912, 6.002, 22.368]]}}, {"contact_face": "(001)", "contact_strains_percent": [2.6, -3.3], "area_angstrom2": 91.1, "formula": "H108Ge103Ti66", "electron_barrier_eV": 0.58, "hole_barrier_eV": 0.07, "interface_energy_J_per_m2": 1.04, "rough_electron_barriers_at_the_semiconductors_upper_and_lower_faces_from_the_field_in_its_middle_eV": [0.5, 0.66], "depth_of_the_deepest_atom_whose_bonding_differs_from_the_bulks_angstrom": 3.8, "k_mesh": [4, 2, 1], "largest_force_eV_per_angstrom": 0.054, "relaxation_settled": true, "thickest_mixed_layer_angstrom": 1.6, "contact_atoms": 174, "contact_atoms_over_3.6_angstrom_from_the_semiconductors": 114, "structure_from_the_learned_potential": {"lattice_angstrom": [[4.013, 5.676, 0.0], [-12.04, 5.676, 0.0], [5.27, -0.881, 40.367]], "species": ["H", "H", "H", "H", "H", "H", "H", "H", "H", "H", "H", "H", "H", "H", "H", "H", "H", "H", "Ti", "Ti", "Ti", "Ti", "Ti", "Ti", "Ti", "Ti", "Ti", "H", "H", "H", "H", "H", "H", "H", "H", "H", "H", "H", "H", "H", "H", "H", "H", "H", "H", "Ti", "Ti", "Ti", "Ti", "Ti", "Ti", "Ti", "Ti", "Ti", "Ge", "Ge", "Ge", "Ge", "Ge", "Ge", "Ge", "Ge", "Ge", "Ti", "Ti", "Ge", "Ge", "Ge", "Ge", "Ge", "Ge", "Ge", "Ge", "Ge", "Ge", "Ge", "Ge", "Ge", "Ge", "Ge", "Ge", "Ge", "Ge", "Ge", "Ge", "Ge", "Ge", "Ge", "Ge", "Ge", "Ge", "Ge", "Ge", "Ge", "Ge", "Ge", "Ge", "Ge", "Ge", "Ge", "Ge", "Ge", "Ge", "Ge", "Ge", "Ge", "Ge", "Ge", "Ge", "Ge", "Ge", "Ge", "Ge", "Ge", "Ge", "Ge", "Ge", "Ge", "Ge", "Ge", "Ge", "Ge", "Ge", "Ge", "Ge", "Ge", "Ge", "Ge", "Ge", "Ge", "Ge", "Ge", "Ge", "Ge", "Ge", "Ge", "Ge", "Ge", "Ge", "Ge", "Ge", "Ge", "Ge", "Ge", "Ge", "Ge", "Ge", "Ge", "Ge", "Ge", "Ge", "Ge", "Ti", "Ge", "Ge", "Ge", "Ge", "Ge", "Ge", "Ge", "Ti", "Ti", "Ti", "Ti", "Ti", "Ti", "Ti", "Ti", "Ti", "H", "H", "H", "H", "H", "H", "H", "H", "H", "H", "H", "H", "H", "H", "H", "H", "H", "H", "Ti", "Ti", "Ti", "Ti", "Ti", "Ti", "Ti", "Ti", "Ti", "H", "H", "H", "H", "H", "H", "H", "H", "H", "H", "H", "H", "H", "H", "H", "H", "H", "H", "Ti", "Ti", "Ti", "Ti", "Ti", "Ti", "Ti", "Ti", "Ti", "H", "H", "H", "H", "H", "H", "H", "H", "H", "H", "H", "H", "H", "H", "H", "H", "H", "H", "Ti", "Ti", "Ti", "Ti", "Ti", "Ti", "Ti", "Ti", "Ti", "H", "H", "H", "H", "H", "H", "H", "H", "H", "H", "H", "H", "H", "H", "H", "H", "H", "H", "Ti", "Ti", "Ti", "Ti", "Ti", "Ti", "Ti", "Ti", "Ti"], "cartesian_positions_angstrom": [[-5.934, 8.47, -16.853], [-7.286, 10.319, -16.886], [-9.069, 9.081, -16.868], [-7.723, 7.197, -16.856], [-1.946, 2.779, -16.894], [-2.806, 7.854, -16.862], [1.174, 2.132, -16.893], [-0.62, 0.884, -16.891], [-8.154, 4.078, -16.862], [1.624, 5.297, -16.888], [-3.722, 1.538, -16.892], [-1.477, 5.968, -16.883], [-0.16, 4.049, -16.91], [-4.594, 6.61, -16.862], [-6.386, 5.322, -16.86], [-9.491, 5.927, -16.86], [-5.041, 3.443, -16.87], [-3.279, 4.695, -16.893], [-7.502, 8.77, -15.789], [-4.365, 8.204, -15.794], [-11.09, 6.215, -15.842], [-1.714, 4.368, -15.86], [-2.19, 1.204, -15.822], [1.381, 3.72, -15.84], [-1.235, 7.551, -15.806], [-7.925, 5.628, -15.767], [-4.828, 5.02, -15.814], [-7.282, 10.346, -14.684], [-9.111, 9.052, -14.739], [-0.629, 0.821, -14.758], [-1.423, 5.937, -14.765], [-4.612, 6.611, -14.735], [-5.923, 8.521, -14.691], [-9.532, 5.886, -14.733], [-0.184, 4.029, -14.732], [1.594, 5.289, -14.728], [-3.268, 4.671, -14.741], [-2.77, 7.928, -14.709], [-8.101, 4.072, -14.632], [1.112, 2.119, -14.765], [-7.727, 7.204, -14.669], [-2.027, 2.81, -14.758], [-3.719, 1.555, -14.649], [-5.013, 3.448, -14.678], [-6.352, 5.347, -14.644], [-3.0, 6.289, -13.789], [-9.691, 4.394, -13.542], [3.139, 4.949, -13.641], [0.078, 5.599, -13.588], [-0.495, 2.398, -13.732], [-9.39, 7.457, -13.681], [-6.124, 6.968, -13.583], [-3.492, 3.172, -13.535], [-6.496, 3.768, -13.511], [-11.185, 6.227, -12.071], [1.303, 3.531, -12.205], [-2.136, 1.272, -12.07], [-7.896, 5.721, -12.096], [-1.774, 4.401, -12.016], [-1.257, 7.426, -12.064], [-4.697, 5.181, -12.027], [-7.672, 8.84, -12.206], [-4.194, 8.164, -12.087], [0.238, 5.344, -10.702], [-6.168, 7.549, -10.658], [-10.339, 4.669, -10.261], [-1.532, 0.95, -9.522], [-1.864, 6.64, -9.662], [-4.275, 6.022, -9.698], [-8.225, 6.132, -9.491], [0.462, 2.672, -9.839], [-0.385, 4.65, -8.26], [-6.034, 8.383, -8.148], [-9.574, 8.032, -8.361], [-2.12, 2.867, -8.012], [-4.131, 4.252, -8.014], [-8.064, 4.191, -7.958], [-6.044, 2.81, -8.028], [-8.051, 10.096, -8.252], [-6.02, 7.095, -6.02], [-2.007, 7.095, -6.02], [-10.033, 7.095, -6.02], [-2.007, 1.419, -6.02], [-8.027, 5.676, -6.02], [-4.013, 5.676, -6.02], [0.0, 0.0, -6.02], [0.0, 5.676, -6.02], [-8.027, 4.257, -4.013], [-4.013, 4.257, -4.013], [-8.027, 9.932, -4.013], [0.0, 4.257, -4.013], [-6.02, 8.514, -4.013], [-6.02, 2.838, -4.013], [2.007, 2.838, -4.013], [-2.007, 2.838, -4.013], [-6.02, 7.095, -2.007], [-2.007, 7.095, -2.007], [-10.033, 7.095, -2.007], [-2.007, 1.419, -2.007], [-8.027, 5.676, -2.007], [-4.013, 5.676, -2.007], [0.0, 0.0, -2.007], [0.0, 5.676, -2.007], [-8.027, 4.257, 0.0], [-4.013, 4.257, 0.0], [-8.027, 9.932, 0.0], [0.0, 4.257, 0.0], [-6.02, 8.514, 0.0], [-6.02, 2.838, 0.0], [2.007, 2.838, 0.0], [-2.007, 2.838, 0.0], [-6.02, 7.095, 2.007], [-2.007, 7.095, 2.007], [-10.033, 7.095, 2.007], [-2.007, 1.419, 2.007], [-8.027, 5.676, 2.007], [-4.013, 5.676, 2.007], [0.0, 0.0, 2.007], [0.0, 5.676, 2.007], [-8.027, 4.257, 4.013], [-4.013, 4.257, 4.013], [-8.027, 9.932, 4.013], [0.0, 4.257, 4.013], [-6.02, 8.514, 4.013], [-6.02, 2.838, 4.013], [2.007, 2.838, 4.013], [-2.007, 2.838, 4.013], [-6.02, 7.095, 6.02], [-2.007, 7.095, 6.02], [-10.033, 7.095, 6.02], [-2.007, 1.419, 6.02], [-8.027, 5.676, 6.02], [-4.013, 5.676, 6.02], [0.0, 0.0, 6.02], [0.0, 5.676, 6.02], [-0.024, 4.155, 7.948], [-5.972, 8.609, 8.009], [-4.025, 4.221, 7.997], [-8.066, 9.931, 8.027], [-2.021, 8.515, 8.032], [-2.052, 2.803, 8.025], [-7.977, 4.35, 8.092], [-10.045, 8.454, 8.104], [-0.043, 5.484, 9.957], [-2.156, 1.326, 9.989], [-1.999, 7.049, 10.009], [-3.936, 5.542, 10.054], [-7.941, 5.9, 10.055], [-8.038, 11.366, 10.037], [-5.818, 7.298, 10.091], [-10.05, 7.295, 10.359], [-8.317, 9.707, 11.97], [-5.844, 5.442, 12.094], [-2.239, 8.187, 12.198], [0.382, 4.407, 12.188], [-3.093, 1.784, 12.322], [-3.084, 4.859, 12.368], [-5.39, 8.235, 12.394], [-8.558, 5.855, 12.494], [-0.013, 0.9, 12.672], [-10.058, 8.039, 13.164], [-1.013, 6.121, 13.714], [-1.315, 3.005, 13.724], [-6.542, 10.396, 13.814], [-7.58, 3.982, 13.929], [-4.509, 3.458, 13.951], [-4.005, 6.645, 13.974], [2.149, 5.458, 13.928], [-7.118, 7.255, 14.044], [0.294, 2.585, 14.7], [2.004, 3.751, 14.719], [-10.414, 6.364, 14.776], [-8.8, 7.66, 14.774], [-1.16, 4.538, 14.841], [0.537, 5.768, 14.868], [-8.225, 10.712, 14.853], [-1.591, 1.402, 14.878], [-2.869, 3.192, 14.908], [-0.705, 7.545, 14.967], [-2.429, 6.325, 14.981], [-7.348, 5.625, 14.998], [-6.896, 8.897, 14.96], [-9.103, 4.385, 14.992], [-4.252, 5.044, 15.019], [-6.044, 3.755, 15.041], [-5.56, 6.924, 15.066], [-3.79, 8.171, 15.072], [0.04, 1.008, 15.828], [0.436, 4.1, 15.881], [-8.952, 6.044, 15.962], [-8.522, 9.181, 15.938], [-3.118, 1.602, 16.01], [-2.662, 4.739, 16.042], [-5.809, 5.339, 16.089], [-2.225, 7.865, 16.126], [-5.365, 8.529, 16.113], [0.228, 2.538, 16.973], [-8.25, 10.784, 16.978], [-1.513, 1.284, 16.996], [-10.514, 6.353, 17.005], [0.656, 5.678, 17.023], [1.973, 3.813, 17.0], [-1.078, 4.423, 17.04], [-8.714, 7.611, 17.028], [-7.397, 5.691, 17.099], [-2.887, 3.16, 17.083], [-6.976, 8.868, 17.068], [-9.144, 4.474, 17.086], [-4.223, 5.038, 17.125], [-0.639, 7.561, 17.114], [-2.455, 6.283, 17.136], [-5.589, 6.93, 17.14], [-6.022, 3.774, 17.155], [-3.797, 8.2, 17.154], [-10.276, 7.916, 18.077], [-6.719, 10.457, 18.098], [-7.173, 7.282, 18.144], [-1.309, 2.842, 18.098], [2.234, 5.389, 18.072], [-4.443, 3.466, 18.18], [-0.875, 5.982, 18.149], [-7.599, 4.123, 18.181], [-4.024, 6.618, 18.193], [-8.735, 7.603, 19.19], [-9.182, 4.446, 19.205], [-5.606, 6.952, 19.225], [0.234, 2.545, 19.183], [-8.268, 10.754, 19.175], [-2.86, 3.155, 19.209], [0.697, 5.686, 19.192], [-6.02, 3.787, 19.234], [-2.438, 6.305, 19.229], [-10.488, 6.347, 19.175], [-6.926, 8.873, 19.19], [-7.368, 5.706, 19.224], [-1.556, 1.273, 19.176], [2.0, 3.814, 19.164], [-0.665, 7.558, 19.229], [-1.109, 4.406, 19.202], [-3.796, 8.207, 19.24], [-4.236, 5.038, 19.246], [0.452, 4.12, 20.266], [-0.003, 0.974, 20.258], [-8.488, 9.179, 20.255], [-2.664, 4.734, 20.291], [-3.109, 1.587, 20.277], [-5.806, 5.371, 20.295], [-2.23, 7.886, 20.296], [-8.938, 6.021, 20.267], [-5.371, 8.536, 20.278], [2.006, 3.817, 21.342], [-10.491, 6.334, 21.338], [-6.934, 8.85, 21.338], [-1.1, 4.437, 21.356], [-1.55, 1.291, 21.348], [-4.233, 5.05, 21.358], [-0.657, 7.578, 21.358], [-7.38, 5.681, 21.343], [-3.803, 8.199, 21.349], [0.218, 2.547, 21.338], [-8.257, 10.751, 21.335], [-8.709, 7.599, 21.332], [-2.893, 3.16, 21.359], [0.666, 5.692, 21.352], [-6.02, 3.787, 21.362], [-2.451, 6.309, 21.366], [-9.15, 4.438, 21.34], [-5.579, 6.952, 21.352], [-0.889, 6.015, 22.44], [-1.332, 2.867, 22.429], [2.228, 5.399, 22.421], [-4.017, 6.628, 22.431], [-4.454, 3.48, 22.434], [-7.154, 7.261, 22.405], [-7.596, 4.099, 22.416], [-10.266, 7.913, 22.408], [-6.7, 10.43, 22.406]]}, "structure_relaxed_in_r2scan": {"lattice_angstrom": [[4.013, 5.676, 0.0], [-12.04, 5.676, 0.0], [5.267, -0.868, 40.25]], "species": ["H", "H", "H", "H", "H", "H", "H", "H", "H", "H", "H", "H", "H", "H", "H", "H", "H", "H", "Ti", "Ti", "Ti", "Ti", "Ti", "Ti", "Ti", "Ti", "Ti", "H", "H", "H", "H", "H", "H", "H", "H", "H", "H", "H", "H", "H", "H", "H", "H", "H", "H", "Ti", "Ti", "Ti", "Ti", "Ti", "Ti", "Ti", "Ti", "Ti", "Ge", "Ge", "Ge", "Ge", "Ge", "Ge", "Ge", "Ge", "Ge", "Ti", "Ti", "Ge", "Ge", "Ge", "Ge", "Ge", "Ge", "Ge", "Ge", "Ge", "Ge", "Ge", "Ge", "Ge", "Ge", "Ge", "Ge", "Ge", "Ge", "Ge", "Ge", "Ge", "Ge", "Ge", "Ge", "Ge", "Ge", "Ge", "Ge", "Ge", "Ge", "Ge", "Ge", "Ge", "Ge", "Ge", "Ge", "Ge", "Ge", "Ge", "Ge", "Ge", "Ge", "Ge", "Ge", "Ge", "Ge", "Ge", "Ge", "Ge", "Ge", "Ge", "Ge", "Ge", "Ge", "Ge", "Ge", "Ge", "Ge", "Ge", "Ge", "Ge", "Ge", "Ge", "Ge", "Ge", "Ge", "Ge", "Ge", "Ge", "Ge", "Ge", "Ge", "Ge", "Ge", "Ge", "Ge", "Ge", "Ge", "Ge", "Ge", "Ge", "Ge", "Ge", "Ge", "Ge", "Ge", "Ge", "Ti", "Ge", "Ge", "Ge", "Ge", "Ge", "Ge", "Ge", "Ti", "Ti", "Ti", "Ti", "Ti", "Ti", "Ti", "Ti", "Ti", "H", "H", "H", "H", "H", "H", "H", "H", "H", "H", "H", "H", "H", "H", "H", "H", "H", "H", "Ti", "Ti", "Ti", "Ti", "Ti", "Ti", "Ti", "Ti", "Ti", "H", "H", "H", "H", "H", "H", "H", "H", "H", "H", "H", "H", "H", "H", "H", "H", "H", "H", "Ti", "Ti", "Ti", "Ti", "Ti", "Ti", "Ti", "Ti", "Ti", "H", "H", "H", "H", "H", "H", "H", "H", "H", "H", "H", "H", "H", "H", "H", "H", "H", "H", "Ti", "Ti", "Ti", "Ti", "Ti", "Ti", "Ti", "Ti", "Ti", "H", "H", "H", "H", "H", "H", "H", "H", "H", "H", "H", "H", "H", "H", "H", "H", "H", "H", "Ti", "Ti", "Ti", "Ti", "Ti", "Ti", "Ti", "Ti", "Ti"], "cartesian_positions_angstrom": [[-5.936, 8.451, -16.8], [-7.296, 10.302, -16.827], [-9.08, 9.066, -16.831], [-7.729, 7.184, -16.814], [-1.959, 2.78, -16.866], [-2.804, 7.858, -16.836], [1.17, 2.112, -16.847], [-0.627, 0.874, -16.857], [-8.153, 4.067, -16.814], [1.614, 5.284, -16.859], [-3.73, 1.533, -16.878], [-1.47, 5.968, -16.858], [-0.17, 4.055, -16.877], [-4.6, 6.614, -16.828], [-6.389, 5.321, -16.823], [-9.505, 5.916, -16.812], [-5.044, 3.446, -16.844], [-3.28, 4.683, -16.872], [-7.524, 8.746, -15.755], [-4.345, 8.197, -15.758], [-11.113, 6.196, -15.805], [-1.718, 4.375, -15.846], [-2.207, 1.19, -15.826], [1.366, 3.705, -15.829], [-1.227, 7.553, -15.796], [-7.932, 5.622, -15.741], [-4.828, 5.023, -15.808], [-7.316, 10.318, -14.667], [-9.136, 9.023, -14.73], [-0.664, 0.782, -14.753], [-1.403, 5.933, -14.754], [-4.604, 6.617, -14.707], [-5.93, 8.492, -14.671], [-9.533, 5.878, -14.713], [-0.194, 4.04, -14.726], [1.55, 5.286, -14.734], [-3.26, 4.696, -14.721], [-2.747, 7.964, -14.686], [-8.093, 4.08, -14.61], [1.111, 2.104, -14.759], [-7.734, 7.188, -14.642], [-2.032, 2.808, -14.778], [-3.72, 1.539, -14.662], [-5.012, 3.465, -14.672], [-6.342, 5.353, -14.63], [-2.965, 6.328, -13.818], [-9.698, 4.366, -13.587], [3.059, 4.902, -13.664], [0.07, 5.592, -13.568], [-0.51, 2.394, -13.804], [-9.404, 7.437, -13.688], [-6.12, 6.966, -13.562], [-3.476, 3.164, -13.577], [-6.471, 3.811, -13.471], [-11.239, 6.169, -12.178], [1.22, 3.531, -12.225], [-2.138, 1.307, -12.122], [-7.912, 5.747, -12.114], [-1.743, 4.376, -12.006], [-1.218, 7.442, -12.104], [-4.604, 5.202, -12.078], [-7.691, 8.839, -12.207], [-4.196, 8.187, -12.079], [0.286, 5.458, -10.655], [-6.191, 7.579, -10.614], [-10.489, 4.786, -10.192], [-1.541, 1.082, -9.611], [-1.874, 6.679, -9.68], [-4.256, 5.997, -9.753], [-8.279, 6.104, -9.563], [0.466, 2.764, -9.798], [-0.456, 4.705, -8.254], [-6.01, 8.392, -8.103], [-9.558, 8.03, -8.351], [-2.151, 2.898, -8.004], [-4.151, 4.283, -8.015], [-8.067, 4.212, -7.978], [-6.053, 2.818, -8.02], [-7.96, 9.999, -8.135], [-6.02, 7.095, -6.02], [-2.007, 7.095, -6.02], [-10.033, 7.095, -6.02], [-2.007, 1.419, -6.02], [-8.027, 5.676, -6.02], [-4.013, 5.676, -6.02], [0.0, 0.0, -6.02], [0.0, 5.676, -6.02], [-8.027, 4.257, -4.013], [-4.013, 4.257, -4.013], [-8.027, 9.932, -4.013], [0.0, 4.257, -4.013], [-6.02, 8.514, -4.013], [-6.02, 2.838, -4.013], [2.007, 2.838, -4.013], [-2.007, 2.838, -4.013], [-6.02, 7.095, -2.007], [-2.007, 7.095, -2.007], [-10.033, 7.095, -2.007], [-2.007, 1.419, -2.007], [-8.027, 5.676, -2.007], [-4.013, 5.676, -2.007], [0.0, 0.0, -2.007], [0.0, 5.676, -2.007], [-8.027, 4.257, 0.0], [-4.013, 4.257, 0.0], [-8.027, 9.932, 0.0], [0.0, 4.257, 0.0], [-6.02, 8.514, 0.0], [-6.02, 2.838, 0.0], [2.007, 2.838, 0.0], [-2.007, 2.838, 0.0], [-6.02, 7.095, 2.007], [-2.007, 7.095, 2.007], [-10.033, 7.095, 2.007], [-2.007, 1.419, 2.007], [-8.027, 5.676, 2.007], [-4.013, 5.676, 2.007], [0.0, 0.0, 2.007], [0.0, 5.676, 2.007], [-8.027, 4.257, 4.013], [-4.013, 4.257, 4.013], [-8.027, 9.932, 4.013], [0.0, 4.257, 4.013], [-6.02, 8.514, 4.013], [-6.02, 2.838, 4.013], [2.007, 2.838, 4.013], [-2.007, 2.838, 4.013], [-6.02, 7.095, 6.02], [-2.007, 7.095, 6.02], [-10.033, 7.095, 6.02], [-2.007, 1.419, 6.02], [-8.027, 5.676, 6.02], [-4.013, 5.676, 6.02], [0.0, 0.0, 6.02], [0.0, 5.676, 6.02], [-0.038, 4.17, 7.951], [-5.978, 8.591, 8.009], [-4.016, 4.241, 8.01], [-8.069, 9.927, 8.024], [-2.002, 8.518, 8.034], [-2.05, 2.797, 8.033], [-7.976, 4.337, 8.091], [-10.06, 8.459, 8.102], [-0.023, 5.504, 9.966], [-2.127, 1.325, 10.019], [-1.98, 7.096, 10.038], [-3.903, 5.582, 10.057], [-7.95, 5.935, 10.011], [-8.015, 11.325, 10.062], [-5.819, 7.275, 10.08], [-10.075, 7.298, 10.355], [-8.303, 9.629, 12.005], [-5.845, 5.436, 12.132], [-2.232, 8.153, 12.28], [0.416, 4.414, 12.164], [-3.036, 1.735, 12.372], [-3.104, 4.826, 12.363], [-5.422, 8.249, 12.401], [-8.552, 5.873, 12.426], [-0.022, 0.886, 12.707], [-10.071, 8.047, 13.156], [-1.002, 6.087, 13.73], [-1.251, 3.016, 13.722], [-6.514, 10.422, 13.837], [-7.615, 4.017, 13.945], [-4.482, 3.428, 14.001], [-3.995, 6.653, 14.003], [2.186, 5.417, 13.983], [-7.161, 7.28, 14.043], [0.299, 2.59, 14.731], [2.006, 3.731, 14.739], [-10.414, 6.358, 14.801], [-8.823, 7.66, 14.779], [-1.146, 4.525, 14.853], [0.57, 5.754, 14.877], [-8.194, 10.708, 14.846], [-1.568, 1.385, 14.864], [-2.832, 3.192, 14.903], [-0.686, 7.52, 14.961], [-2.426, 6.316, 14.973], [-7.366, 5.639, 14.974], [-6.894, 8.906, 14.933], [-9.111, 4.398, 14.993], [-4.244, 5.046, 14.987], [-6.044, 3.763, 15.004], [-5.573, 6.949, 15.021], [-3.793, 8.189, 15.046], [0.035, 0.999, 15.819], [0.428, 4.109, 15.888], [-8.948, 6.036, 15.97], [-8.497, 9.18, 15.919], [-3.094, 1.598, 15.997], [-2.667, 4.739, 16.024], [-5.811, 5.357, 16.029], [-2.227, 7.876, 16.106], [-5.366, 8.533, 16.098], [0.228, 2.542, 16.96], [-8.24, 10.772, 16.973], [-1.511, 1.29, 16.994], [-10.511, 6.353, 16.994], [0.643, 5.684, 17.01], [1.981, 3.794, 16.973], [-1.087, 4.431, 17.031], [-8.722, 7.615, 17.003], [-7.385, 5.686, 17.07], [-2.888, 3.163, 17.055], [-6.964, 8.878, 17.05], [-9.139, 4.464, 17.072], [-4.234, 5.049, 17.088], [-0.639, 7.558, 17.084], [-2.455, 6.293, 17.102], [-5.584, 6.926, 17.096], [-6.03, 3.796, 17.105], [-3.797, 8.209, 17.121], [-10.267, 7.914, 18.059], [-6.705, 10.448, 18.093], [-7.161, 7.275, 18.104], [-1.32, 2.851, 18.086], [2.224, 5.379, 18.036], [-4.457, 3.473, 18.139], [-0.888, 5.995, 18.138], [-7.591, 4.121, 18.154], [-4.025, 6.625, 18.159], [-8.722, 7.602, 19.143], [-9.17, 4.439, 19.171], [-5.603, 6.948, 19.182], [0.228, 2.546, 19.137], [-8.273, 10.754, 19.126], [-2.879, 3.162, 19.17], [0.69, 5.69, 19.15], [-6.021, 3.793, 19.196], [-2.45, 6.312, 19.195], [-10.49, 6.345, 19.132], [-6.925, 8.859, 19.149], [-7.362, 5.703, 19.174], [-1.566, 1.272, 19.128], [1.997, 3.816, 19.119], [-0.673, 7.575, 19.188], [-1.123, 4.419, 19.165], [-3.797, 8.208, 19.198], [-4.248, 5.046, 19.193], [0.443, 4.127, 20.208], [-0.012, 0.97, 20.193], [-8.486, 9.175, 20.198], [-2.683, 4.74, 20.242], [-3.118, 1.594, 20.226], [-5.81, 5.371, 20.248], [-2.236, 7.892, 20.254], [-8.929, 6.016, 20.21], [-5.367, 8.527, 20.229], [2.002, 3.829, 21.266], [-10.495, 6.338, 21.258], [-6.934, 8.846, 21.271], [-1.112, 4.446, 21.288], [-1.558, 1.295, 21.279], [-4.244, 5.047, 21.307], [-0.664, 7.586, 21.303], [-7.381, 5.686, 21.287], [-3.808, 8.2, 21.298], [0.208, 2.55, 21.258], [-8.268, 10.754, 21.259], [-8.709, 7.598, 21.258], [-2.907, 3.169, 21.296], [0.664, 5.699, 21.284], [-6.025, 3.79, 21.307], [-2.461, 6.314, 21.308], [-9.152, 4.435, 21.271], [-5.588, 6.951, 21.295], [-0.896, 6.02, 22.361], [-1.337, 2.876, 22.345], [2.226, 5.404, 22.346], [-4.031, 6.624, 22.364], [-4.464, 3.478, 22.376], [-7.16, 7.266, 22.337], [-7.599, 4.102, 22.347], [-10.271, 7.918, 22.305], [-6.702, 10.434, 22.311]]}}, {"contact_face": "(101)", "contact_strains_percent": [0.9, -2.3], "area_angstrom2": 91.1, "formula": "H106Ge104Ti55", "electron_barrier_eV": 0.46, "hole_barrier_eV": 0.19, "interface_energy_J_per_m2": 1.18, "k_mesh": [4, 2, 1], "largest_force_eV_per_angstrom": 0.06, "relaxation_settled": true, "thickest_mixed_layer_angstrom": 0.0, "contact_atoms": 161, "contact_atoms_over_3.6_angstrom_from_the_semiconductors": 101, "structure_from_the_learned_potential": {"lattice_angstrom": [[8.027, 0.0, 0.0], [0.0, 11.351, 0.0], [-3.215, -5.233, 39.226]], "species": ["Ti", "Ti", "Ti", "Ti", "Ti", "Ti", "Ti", "Ti", "Ti", "Ti", "Ti", "H", "H", "H", "H", "H", "H", "H", "H", "H", "H", "H", "H", "H", "H", "H", "H", "H", "H", "H", "H", "H", "H", "H", "Ti", "Ti", "Ti", "Ti", "Ti", "Ti", "Ti", "Ti", "Ti", "Ti", "Ti", "H", "H", "H", "H", "H", "H", "H", "H", "H", "Ge", "Ge", "Ge", "Ge", "Ge", "Ge", "Ge", "Ge", "Ge", "Ge", "Ge", "Ge", "Ge", "Ge", "Ge", "Ge", "Ge", "Ge", "Ge", "Ge", "Ge", "Ge", "Ge", "Ge", "Ge", "Ge", "Ge", "Ge", "Ge", "Ge", "Ge", "Ge", "Ge", "Ge", "Ge", "Ge", "Ge", "Ge", "Ge", "Ge", "Ge", "Ge", "Ge", "Ge", "Ge", "Ge", "Ge", "Ge", "Ge", "Ge", "Ge", "Ge", "Ge", "Ge", "Ge", "Ge", "Ge", "Ge", "Ge", "Ge", "Ge", "Ge", "Ge", "Ge", "Ge", "Ge", "Ge", "Ge", "Ge", "Ge", "Ge", "Ge", "Ge", "Ge", "Ge", "Ge", "Ge", "Ge", "Ge", "Ge", "Ge", "Ge", "Ge", "Ge", "Ge", "Ge", "Ge", "Ge", "Ge", "Ge", "Ge", "Ge", "Ge", "Ge", "Ge", "Ge", "Ge", "Ge", "Ge", "Ge", "Ge", "Ge", "Ge", "Ge", "H", "H", "H", "H", "H", "H", "H", "H", "Ti", "Ti", "Ti", "Ti", "Ti", "Ti", "Ti", "Ti", "Ti", "Ti", "Ti", "H", "H", "H", "H", "H", "H", "H", "H", "H", "H", "H", "H", "H", "H", "H", "H", "H", "H", "H", "H", "H", "H", "Ti", "Ti", "Ti", "Ti", "Ti", "Ti", "Ti", "Ti", "Ti", "Ti", "Ti", "H", "H", "H", "H", "H", "H", "H", "H", "H", "H", "H", "H", "H", "H", "H", "H", "H", "H", "H", "H", "H", "H", "Ti", "Ti", "Ti", "Ti", "Ti", "Ti", "Ti", "Ti", "Ti", "Ti", "Ti", "H", "H", "H", "H", "H", "H", "H", "H", "H", "H", "H", "H", "H", "H", "H", "H", "H", "H", "H", "H", "H", "H"], "cartesian_positions_angstrom": [[2.386, 10.633, -17.116], [0.222, 1.357, -17.125], [5.342, 0.315, -17.089], [0.986, 4.445, -17.086], [4.633, 8.55, -17.057], [6.067, 3.43, -17.086], [1.702, 7.522, -17.054], [3.174, 2.38, -17.081], [7.501, 9.597, -17.054], [6.833, 6.512, -17.042], [3.902, 5.453, -17.04], [1.425, 2.705, -16.457], [2.872, 8.9, -16.432], [6.507, 1.699, -16.45], [0.644, 10.968, -16.445], [7.282, 4.771, -16.416], [5.09, 6.824, -16.369], [3.584, 0.623, -16.401], [4.336, 3.728, -16.35], [5.769, 9.939, -16.337], [8.005, 7.889, -16.323], [2.17, 5.79, -16.327], [0.149, 1.355, -15.226], [2.283, 10.633, -15.198], [0.996, 4.446, -15.181], [6.053, 3.457, -15.179], [5.308, 0.325, -15.166], [1.693, 7.49, -15.137], [7.414, 9.594, -15.132], [3.161, 2.312, -15.157], [4.707, 8.496, -15.112], [6.856, 6.551, -15.115], [3.926, 5.438, -15.109], [4.054, 10.236, -14.959], [2.896, 8.866, -14.534], [0.552, 11.014, -14.535], [1.395, 2.636, -14.542], [6.426, 1.713, -14.536], [5.12, 6.783, -14.48], [7.311, 4.808, -14.493], [3.519, 0.57, -14.504], [2.183, 5.798, -14.415], [8.01, 7.903, -14.383], [5.752, 9.98, -14.366], [4.38, 3.689, -14.346], [1.151, 9.298, -14.323], [2.579, 4.03, -14.167], [7.697, 2.999, -14.104], [3.409, 7.153, -13.854], [5.62, 5.116, -13.827], [0.436, 6.181, -13.833], [1.77, 0.918, -13.851], [4.701, 1.862, -13.838], [6.893, 0.078, -13.795], [6.053, 8.288, -12.267], [3.964, 10.071, -12.272], [8.016, 9.924, -12.142], [6.098, 2.962, -12.12], [1.913, 8.374, -12.092], [0.154, 4.328, -12.029], [2.127, 2.801, -11.983], [3.997, 4.402, -11.886], [5.951, 1.431, -10.146], [7.938, 11.33, -10.098], [3.982, 11.286, -10.101], [1.97, 1.336, -10.052], [6.092, 7.131, -10.066], [0.081, 5.706, -10.018], [2.065, 7.126, -9.994], [4.078, 5.753, -9.917], [6.018, 2.797, -8.07], [1.996, 2.802, -8.053], [6.043, 8.525, -8.036], [8.018, 9.965, -8.046], [4.031, 9.931, -8.041], [8.022, 4.25, -8.036], [2.006, 8.551, -8.014], [4.02, 4.228, -8.002], [6.02, 7.095, -6.02], [6.02, 1.419, -6.02], [2.007, 7.095, -6.02], [2.007, 1.419, -6.02], [0.0, 0.0, -6.02], [0.0, 5.676, -6.02], [4.013, 0.0, -6.02], [4.013, 5.676, -6.02], [0.0, 9.932, -4.013], [0.0, 4.257, -4.013], [4.013, 9.932, -4.013], [4.013, 4.257, -4.013], [2.007, 2.838, -4.013], [2.007, 8.514, -4.013], [6.02, 2.838, -4.013], [6.02, 8.514, -4.013], [2.007, 1.419, -2.007], [2.007, 7.095, -2.007], [6.02, 1.419, -2.007], [6.02, 7.095, -2.007], [4.013, 5.676, -2.007], [4.013, 0.0, -2.007], [0.0, 5.676, -2.007], [0.0, 0.0, -2.007], [4.013, 4.257, 0.0], [4.013, 9.932, 0.0], [0.0, 4.257, 0.0], [0.0, 9.932, 0.0], [6.02, 8.514, 0.0], [6.02, 2.838, 0.0], [2.007, 8.514, 0.0], [2.007, 2.838, 0.0], [6.02, 7.095, 2.007], [6.02, 1.419, 2.007], [2.007, 7.095, 2.007], [2.007, 1.419, 2.007], [0.0, 0.0, 2.007], [0.0, 5.676, 2.007], [4.013, 0.0, 2.007], [4.013, 5.676, 2.007], [0.0, 9.932, 4.013], [0.0, 4.257, 4.013], [4.013, 9.932, 4.013], [4.013, 4.257, 4.013], [2.007, 2.838, 4.013], [2.007, 8.514, 4.013], [6.02, 2.838, 4.013], [6.02, 8.514, 4.013], [2.007, 1.419, 6.02], [2.007, 7.095, 6.02], [6.02, 1.419, 6.02], [6.02, 7.095, 6.02], [4.013, 5.676, 6.02], [4.013, 0.0, 6.02], [0.0, 5.676, 6.02], [0.0, 0.0, 6.02], [2.007, 2.866, 8.002], [4.008, 9.893, 8.016], [8.002, 9.915, 8.025], [6.021, 2.844, 8.033], [6.022, 8.484, 8.042], [1.985, 8.509, 8.048], [4.026, 4.296, 8.049], [8.028, 4.295, 8.07], [1.957, 1.322, 9.903], [5.928, 1.376, 10.008], [3.964, 11.282, 10.02], [7.958, 11.32, 10.038], [4.047, 5.768, 10.043], [6.102, 7.132, 10.103], [2.038, 7.162, 10.118], [0.063, 5.673, 10.142], [2.0, 2.685, 11.861], [3.855, 4.291, 11.954], [5.844, 2.772, 12.001], [7.925, 4.121, 12.09], [4.14, 10.042, 12.155], [6.116, 8.568, 12.143], [0.036, 10.186, 12.235], [2.068, 8.353, 12.306], [7.085, 6.987, 13.737], [4.219, 6.154, 13.772], [2.554, 11.303, 13.771], [1.289, 5.204, 13.804], [5.537, 0.936, 13.788], [0.366, 1.958, 13.806], [6.324, 4.095, 14.08], [3.402, 3.062, 14.13], [1.599, 3.379, 14.322], [5.984, 10.559, 14.305], [0.147, 8.471, 14.288], [3.795, 1.3, 14.37], [2.488, 6.495, 14.438], [6.697, 2.288, 14.46], [5.393, 7.446, 14.433], [0.852, 0.28, 14.452], [4.593, 4.439, 14.496], [3.059, 9.611, 14.47], [7.594, 5.381, 14.498], [1.278, 9.851, 15.045], [2.046, 1.636, 15.075], [3.628, 7.891, 15.058], [6.49, 8.872, 15.048], [7.13, 0.531, 15.079], [4.281, 10.919, 15.074], [0.716, 6.83, 15.077], [2.824, 4.77, 15.108], [4.981, 2.643, 15.142], [7.952, 3.636, 15.141], [5.819, 5.769, 15.152], [3.789, 1.311, 16.284], [5.972, 10.585, 16.264], [0.152, 8.516, 16.262], [1.628, 3.364, 16.315], [2.372, 6.475, 16.329], [0.859, 0.261, 16.337], [5.287, 7.488, 16.351], [6.706, 2.332, 16.385], [3.063, 9.566, 16.368], [7.479, 5.406, 16.397], [4.536, 4.395, 16.407], [6.446, 8.868, 16.964], [2.05, 1.64, 17.001], [4.242, 10.931, 16.99], [0.616, 6.809, 16.995], [1.305, 9.881, 16.985], [7.141, 0.592, 17.004], [2.785, 4.729, 17.024], [3.538, 7.839, 17.003], [4.968, 2.661, 17.042], [7.919, 3.679, 17.04], [5.729, 5.759, 17.05], [3.22, 2.992, 17.688], [0.309, 1.937, 17.684], [5.407, 0.926, 17.678], [3.967, 6.1, 17.67], [1.046, 5.07, 17.677], [6.164, 4.015, 17.696], [4.708, 9.204, 17.645], [1.786, 8.165, 17.649], [6.898, 7.141, 17.657], [2.488, 11.25, 17.659], [7.6, 10.22, 17.65], [2.74, 4.721, 18.938], [7.85, 3.688, 18.951], [4.924, 2.663, 18.955], [3.475, 7.827, 18.914], [0.559, 6.793, 18.914], [5.662, 5.756, 18.949], [4.195, 10.93, 18.913], [1.284, 9.893, 18.906], [6.394, 8.863, 18.896], [2.01, 1.635, 18.927], [7.116, 0.603, 18.926], [3.912, 6.094, 19.578], [0.995, 5.062, 19.582], [6.1, 4.024, 19.604], [4.647, 9.201, 19.555], [1.731, 8.165, 19.567], [6.842, 7.137, 19.562], [5.373, 0.936, 19.592], [2.453, 11.261, 19.581], [7.568, 10.226, 19.57], [3.18, 2.996, 19.604], [0.27, 1.96, 19.599], [4.353, 4.364, 20.254], [1.439, 3.33, 20.257], [6.555, 2.292, 20.258], [5.092, 7.468, 20.202], [2.169, 6.43, 20.226], [7.277, 5.399, 20.215], [5.827, 10.554, 20.225], [2.905, 9.529, 20.224], [8.017, 8.497, 20.227], [3.635, 1.264, 20.26], [0.715, 0.228, 20.257], [3.865, 6.091, 21.484], [0.946, 5.05, 21.508], [6.034, 4.011, 21.509], [4.603, 9.215, 21.469], [1.696, 8.167, 21.479], [6.793, 7.142, 21.474], [5.35, 0.94, 21.506], [2.429, 11.281, 21.5], [7.543, 10.225, 21.488], [3.152, 2.988, 21.52], [0.239, 1.952, 21.518]]}, "structure_relaxed_in_r2scan": {"lattice_angstrom": [[8.027, 0.0, 0.0], [0.0, 11.351, 0.0], [-3.201, -5.193, 39.185]], "species": ["Ti", "Ti", "Ti", "Ti", "Ti", "Ti", "Ti", "Ti", "Ti", "Ti", "Ti", "H", "H", "H", "H", "H", "H", "H", "H", "H", "H", "H", "H", "H", "H", "H", "H", "H", "H", "H", "H", "H", "H", "H", "Ti", "Ti", "Ti", "Ti", "Ti", "Ti", "Ti", "Ti", "Ti", "Ti", "Ti", "H", "H", "H", "H", "H", "H", "H", "H", "H", "Ge", "Ge", "Ge", "Ge", "Ge", "Ge", "Ge", "Ge", "Ge", "Ge", "Ge", "Ge", "Ge", "Ge", "Ge", "Ge", "Ge", "Ge", "Ge", "Ge", "Ge", "Ge", "Ge", "Ge", "Ge", "Ge", "Ge", "Ge", "Ge", "Ge", "Ge", "Ge", "Ge", "Ge", "Ge", "Ge", "Ge", "Ge", "Ge", "Ge", "Ge", "Ge", "Ge", "Ge", "Ge", "Ge", "Ge", "Ge", "Ge", "Ge", "Ge", "Ge", "Ge", "Ge", "Ge", "Ge", "Ge", "Ge", "Ge", "Ge", "Ge", "Ge", "Ge", "Ge", "Ge", "Ge", "Ge", "Ge", "Ge", "Ge", "Ge", "Ge", "Ge", "Ge", "Ge", "Ge", "Ge", "Ge", "Ge", "Ge", "Ge", "Ge", "Ge", "Ge", "Ge", "Ge", "Ge", "Ge", "Ge", "Ge", "Ge", "Ge", "Ge", "Ge", "Ge", "Ge", "Ge", "Ge", "Ge", "Ge", "Ge", "Ge", "Ge", "Ge", "H", "H", "H", "H", "H", "H", "H", "H", "Ti", "Ti", "Ti", "Ti", "Ti", "Ti", "Ti", "Ti", "Ti", "Ti", "Ti", "H", "H", "H", "H", "H", "H", "H", "H", "H", "H", "H", "H", "H", "H", "H", "H", "H", "H", "H", "H", "H", "H", "Ti", "Ti", "Ti", "Ti", "Ti", "Ti", "Ti", "Ti", "Ti", "Ti", "Ti", "H", "H", "H", "H", "H", "H", "H", "H", "H", "H", "H", "H", "H", "H", "H", "H", "H", "H", "H", "H", "H", "H", "Ti", "Ti", "Ti", "Ti", "Ti", "Ti", "Ti", "Ti", "Ti", "Ti", "Ti", "H", "H", "H", "H", "H", "H", "H", "H", "H", "H", "H", "H", "H", "H", "H", "H", "H", "H", "H", "H", "H", "H"], "cartesian_positions_angstrom": [[2.381, 10.64, -17.066], [0.198, 1.36, -17.078], [5.322, 0.326, -17.043], [0.995, 4.444, -17.048], [4.642, 8.554, -17.029], [6.055, 3.425, -17.069], [1.717, 7.521, -17.012], [3.157, 2.371, -17.03], [7.49, 9.598, -17.028], [6.844, 6.517, -17.024], [3.907, 5.456, -17.011], [1.413, 2.709, -16.408], [2.885, 8.911, -16.409], [6.493, 1.702, -16.422], [0.642, 10.963, -16.414], [7.281, 4.775, -16.406], [5.109, 6.835, -16.35], [3.576, 0.631, -16.349], [4.331, 3.73, -16.351], [5.768, 9.944, -16.315], [8.013, 7.89, -16.311], [2.181, 5.79, -16.309], [0.146, 1.391, -15.169], [2.29, 10.667, -15.119], [1.013, 4.486, -15.136], [6.058, 3.474, -15.157], [5.281, 0.36, -15.074], [1.707, 7.536, -15.104], [7.417, 9.597, -15.089], [3.138, 2.368, -15.102], [4.719, 8.544, -15.057], [6.872, 6.588, -15.08], [3.921, 5.48, -15.071], [4.059, 10.316, -14.931], [2.908, 8.92, -14.51], [0.533, 11.039, -14.502], [1.372, 2.701, -14.481], [6.405, 1.739, -14.499], [5.139, 6.813, -14.449], [7.323, 4.834, -14.489], [3.487, 0.625, -14.385], [2.199, 5.846, -14.337], [8.037, 7.926, -14.327], [5.756, 10.015, -14.304], [4.385, 3.756, -14.358], [1.175, 9.339, -14.225], [2.578, 4.066, -14.035], [7.673, 3.017, -14.054], [3.443, 7.214, -13.799], [5.634, 5.148, -13.781], [0.414, 6.203, -13.75], [1.694, 0.951, -13.764], [4.699, 1.928, -13.792], [6.929, 0.139, -13.693], [5.982, 8.269, -12.29], [3.918, 10.166, -12.309], [7.968, 9.862, -12.125], [6.106, 2.994, -12.114], [1.916, 8.329, -12.116], [0.242, 4.23, -12.06], [2.251, 2.697, -11.955], [3.978, 4.422, -11.879], [5.899, 1.439, -10.153], [7.889, 11.313, -10.101], [3.954, 11.257, -10.074], [1.948, 1.285, -10.018], [6.101, 7.115, -10.083], [0.118, 5.682, -10.071], [2.08, 7.124, -9.993], [4.09, 5.75, -9.904], [6.019, 2.798, -8.069], [1.986, 2.801, -8.054], [6.054, 8.502, -8.038], [8.008, 9.96, -8.04], [4.044, 9.908, -8.024], [8.017, 4.255, -8.055], [2.004, 8.554, -8.012], [4.017, 4.218, -8.002], [6.02, 7.095, -6.02], [6.02, 1.419, -6.02], [2.007, 7.095, -6.02], [2.007, 1.419, -6.02], [0.0, 0.0, -6.02], [0.0, 5.676, -6.02], [4.013, 0.0, -6.02], [4.013, 5.676, -6.02], [0.0, 9.932, -4.013], [0.0, 4.257, -4.013], [4.013, 9.932, -4.013], [4.013, 4.257, -4.013], [2.007, 2.838, -4.013], [2.007, 8.514, -4.013], [6.02, 2.838, -4.013], [6.02, 8.514, -4.013], [2.007, 1.419, -2.007], [2.007, 7.095, -2.007], [6.02, 1.419, -2.007], [6.02, 7.095, -2.007], [4.013, 5.676, -2.007], [4.013, 0.0, -2.007], [0.0, 5.676, -2.007], [0.0, 0.0, -2.007], [4.013, 4.257, 0.0], [4.013, 9.932, 0.0], [0.0, 4.257, 0.0], [0.0, 9.932, 0.0], [6.02, 8.514, 0.0], [6.02, 2.838, 0.0], [2.007, 8.514, 0.0], [2.007, 2.838, 0.0], [6.02, 7.095, 2.007], [6.02, 1.419, 2.007], [2.007, 7.095, 2.007], [2.007, 1.419, 2.007], [0.0, 0.0, 2.007], [0.0, 5.676, 2.007], [4.013, 0.0, 2.007], [4.013, 5.676, 2.007], [0.0, 9.932, 4.013], [0.0, 4.257, 4.013], [4.013, 9.932, 4.013], [4.013, 4.257, 4.013], [2.007, 2.838, 4.013], [2.007, 8.514, 4.013], [6.02, 2.838, 4.013], [6.02, 8.514, 4.013], [2.007, 1.419, 6.02], [2.007, 7.095, 6.02], [6.02, 1.419, 6.02], [6.02, 7.095, 6.02], [4.013, 5.676, 6.02], [4.013, 0.0, 6.02], [0.0, 5.676, 6.02], [0.0, 0.0, 6.02], [1.995, 2.878, 8.006], [4.01, 9.88, 8.005], [7.985, 9.933, 8.028], [6.02, 2.838, 8.056], [6.03, 8.477, 8.05], [1.968, 8.53, 8.031], [4.026, 4.297, 8.054], [8.013, 4.303, 8.077], [1.933, 1.32, 9.889], [5.901, 1.395, 10.061], [3.947, 11.295, 9.992], [7.945, 11.314, 10.068], [4.035, 5.817, 10.016], [6.111, 7.15, 10.143], [2.034, 7.204, 10.105], [0.09, 5.671, 10.167], [2.03, 2.646, 11.863], [3.749, 4.374, 11.923], [5.766, 2.857, 12.033], [7.932, 4.076, 12.086], [4.099, 10.165, 12.162], [6.077, 8.651, 12.173], [0.048, 10.21, 12.294], [2.064, 8.217, 12.375], [7.084, 6.935, 13.638], [4.293, 6.111, 13.723], [2.513, 11.252, 13.766], [1.295, 5.145, 13.771], [5.552, 0.901, 13.725], [0.347, 1.931, 13.751], [6.355, 4.076, 14.022], [3.402, 3.01, 14.009], [1.599, 3.32, 14.336], [5.97, 10.518, 14.274], [0.148, 8.409, 14.266], [3.777, 1.237, 14.31], [2.522, 6.421, 14.363], [6.691, 2.253, 14.465], [5.449, 7.37, 14.465], [0.809, 0.261, 14.43], [4.623, 4.362, 14.434], [3.067, 9.544, 14.42], [7.622, 5.357, 14.467], [1.288, 9.822, 15.015], [2.045, 1.594, 15.042], [3.641, 7.834, 15.013], [6.5, 8.842, 15.046], [7.108, 0.499, 15.063], [4.273, 10.862, 15.051], [0.753, 6.788, 15.029], [2.856, 4.696, 15.067], [4.967, 2.59, 15.105], [7.951, 3.619, 15.126], [5.838, 5.691, 15.117], [3.778, 1.295, 16.273], [5.966, 10.565, 16.258], [0.161, 8.497, 16.246], [1.635, 3.351, 16.32], [2.382, 6.453, 16.292], [0.845, 0.241, 16.323], [5.291, 7.47, 16.346], [6.708, 2.314, 16.376], [3.058, 9.542, 16.324], [7.495, 5.389, 16.38], [4.551, 4.371, 16.366], [6.456, 8.85, 16.963], [2.05, 1.62, 16.978], [4.229, 10.916, 16.962], [0.637, 6.78, 16.976], [1.306, 9.864, 16.966], [7.14, 0.566, 16.993], [2.808, 4.717, 16.992], [3.538, 7.82, 16.973], [4.964, 2.64, 17.012], [7.935, 3.665, 17.031], [5.753, 5.735, 17.023], [3.224, 2.98, 17.65], [0.312, 1.925, 17.664], [5.403, 0.906, 17.649], [3.989, 6.09, 17.65], [1.071, 5.056, 17.663], [6.171, 3.999, 17.674], [4.706, 9.191, 17.625], [1.792, 8.151, 17.628], [6.917, 7.123, 17.649], [2.485, 11.236, 17.638], [7.607, 10.202, 17.638], [2.75, 4.74, 18.914], [7.863, 3.703, 18.939], [4.937, 2.676, 18.929], [3.478, 7.839, 18.891], [0.563, 6.803, 18.903], [5.673, 5.77, 18.93], [4.2, 10.942, 18.892], [1.286, 9.905, 18.892], [6.398, 8.874, 18.89], [2.017, 1.646, 18.906], [7.124, 0.611, 18.917], [3.921, 6.11, 19.562], [1.008, 5.079, 19.581], [6.117, 4.037, 19.589], [4.649, 9.212, 19.539], [1.734, 8.174, 19.554], [6.845, 7.149, 19.56], [5.382, 0.945, 19.572], [2.459, 11.273, 19.56], [7.574, 10.233, 19.566], [3.193, 3.012, 19.577], [0.281, 1.969, 19.584], [4.366, 4.378, 20.237], [1.451, 3.34, 20.242], [6.564, 2.304, 20.246], [5.094, 7.484, 20.198], [2.178, 6.449, 20.224], [7.285, 5.412, 20.218], [5.832, 10.566, 20.218], [2.908, 9.542, 20.203], [8.021, 8.507, 20.227], [3.643, 1.28, 20.234], [0.726, 0.243, 20.243], [3.857, 6.134, 21.477], [0.952, 5.098, 21.514], [6.051, 4.053, 21.51], [4.611, 9.253, 21.462], [1.686, 8.203, 21.474], [6.785, 7.177, 21.477], [5.371, 0.98, 21.497], [2.441, 11.318, 21.484], [7.556, 10.261, 21.496], [3.164, 3.03, 21.502], [0.259, 1.992, 21.505]]}}], "notes_on_the_results": {"notes": ["at hole barriers under 0.02 eV the Fermi level is inside r²SCAN's own valence band, whose holes may hold the barrier up", "in 2 of its 4 cells the two crystals have mixed, so the interface isn't abrupt: the barrier there is that of the mixed layer found, and not of the contact's own crystal and face, and the interface energy includes the heat of that reaction, as far as this thin cell and short search let it go", "the search could add or remove atoms at the chemical potentials given, as if from a reservoir, and the interface energy includes what that gained; had the two crystals been their only source, with pure elements left over, the same cells would give 1.67 J/m², or less if those elements reacted in turn", "the learned potential has this contact's own cell up to 6% from r²SCAN's, so its choice of cells, and the strain energy that the interface energy rests on, are less sure"]}, "run_times": ["structure search with the learned potential PET-MAD, 8 runs (126 to 278 atoms): 511 to 1,675 s each on 16 vCPUs (AMD EPYC, Intel Xeon).", "r²SCAN relaxation in our DFT code, 4 runs (265 to 278 atoms): 178 to 397 s each on 60 vCPUs (AMD EPYC, Intel Xeon).", "r²SCAN single point in our DFT code (272 atoms): 461 s on 60 vCPUs (AMD EPYC).", "r²SCAN single point in our DFT code, 3 runs (265 to 278 atoms): 150 to 203 s each on 60 vCPUs (AMD EPYC, Intel Xeon)."]}